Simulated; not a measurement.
{"series": "XPS shifts: added H atoms in amorphous In–Ga–Zn oxide (In:Ga:Zn = 1:1:2)", "what_changes": "the site", "about": "These values are gathered from the members' own records, and the series may have further members that aren't given here. A pair of members is compared in the methods that have both. The methods disagree on it if two put it in opposite orders, each by more than any stated margin, and it's otherwise too close to tell if one is within that margin. Signs are counted likewise. A percentage is null where the mean size is within the margin. Agreement between methods doesn't show that they're right.", "quantities": [{"quantity": "the change from the perfect film in the mean initial-state shift of the O within 4 Å of the defect at charge −1, in eV", "methods_and_checks": ["Plane-wave PAW DFT in VASP 6.6.1, with the potentials In_d, Ga_d_GW, Zn, O and H, at 450 eV, in a periodic amorphous cell of about 72 metal atoms, made self-consistent at the one k-point (¼, ¼, ¼). Each run begins with a rough one in PBEsol, which in a charged cell gives a BRMIX warning, as it starts from neutral atoms. Every run is a single point at a structure that r²SCAN relaxed in our DFT code, in a cell that a learned potential had quenched. A defect's structure is a minimum from a search about one site. It needn't be the lowest there, nor its charge the stable one. The cell has one defect for about 100 O, and a uniform background cancels any charge. Its O are matched to the perfect film's by the least movement, which also names any vacant site, and a distance from the defect is from the nearest of that site and its H. r²SCAN and LAK are meta-GGAs, and HSE06 is a screened hybrid. A shift is a core electron's binding energy, as XPS sees it, less its element's mean in the perfect cell. An initial-state shift has no hole, and is that of the depth of r²SCAN's 1s level, for the metals too. A shift with the hole comes from the cost in total energy of taking an electron from one atom's O 1s, In 3d, Ga 2p or Zn 2p shell and out of the cell, while the valence electrons relax, without spin, and the atoms and the other core electrons are held. That cost less the 1s level's depth is set against its mean over eight O, or two atoms of that metal, drawn at random from the perfect cell, and the difference is added to the initial-state shift. A defect's cell is aligned with the perfect one on the levels of the half of the atoms that lie furthest from the defect. The atoms described are any hydroxyl's O, the nearest metal to any H on metal and, where electrons are trapped, the nearby metal or pair of metals whose spheres gain most s electrons in r²SCAN. Beside an H, those must also match the metals that hold the electrons in our DFT code. If that leaves no O or no metal, the most changed one is added, which is that within 4 Å whose 1s level the defect moves most, up or down. In, Ga and Zn count as bonded to O within 2.65, 2.35 and 2.5 Å, and to H within 2.45, 2.2 and 2.25, and H to O within 1.3. An initial-state shift can have the wrong sign beside a defect: in our first 450 or so defects, r²SCAN's hole added 0.4 to 1.0 eV at a hydroxyl, and took 0.3 to 1.0 eV from a metal with trapped electrons, 0.2 ± 0.1 from a hydride's metal and 0.1 ± 0.2 from an O beside a vacancy. Beside a charged defect that was alone, with no free carriers, the shifts would be roughly 0.2 eV higher for each positive charge and lower for each negative one, which can be 100% of them, and that isn't added. The few drawn atoms leave the zero of the shifts with a hole unsure by about 0.04 eV, or 8% of a shift of 0.5 eV. In five defects' cells, a cutoff of 600 eV or four k-points moved r²SCAN's shifts by at most 0.01 eV, or 2% of their mean size. Between gases, such shifts were within about 5% of those of PySCF with all electrons, though each metal had only two or three gases. No larger cell was tried, and no second code has repeated a film. Against hydroxyls' measured O 1s shifts in eight crystalline hydroxides and oxyhydroxides, r²SCAN's were 14% (0.16 eV) off on average, mostly too small, which passes our bar of 25%. LAK's and HSE06's were 12% off. In amorphous InGaZnO₄, ZnGa₂O₄ and ZnAl₂O₄, seven separations of O 1s from a metal's line, less the same in that metal's own oxide, were 92% (0.23 eV) off in r²SCAN, which misses that bar, though the sources themselves scatter by 0.1 to 0.3 eV. The shifts of metal–metal bonds in GaSe and InSe had the right sign and were 33% too small, but are too few for a test. No shift at a vacancy or a hydride was checked."], "members": [{"member": "cell 1, site 112", "note": "Its form is of a sort that usually isn't the lowest at this charge.", "r²SCAN": -0.07}, {"member": "cell 1, site 132", "note": "Its form leaves a lasting rearrangement of the film. Its form is of a sort that usually isn't the lowest at this charge.", "r²SCAN": 0.05}, {"member": "cell 1, site 73", "note": "Its form is of a sort that usually isn't the lowest at this charge."}, {"member": "cell 1, site 81", "note": "Its form leaves a lasting rearrangement of the film. Its form is of a sort that usually isn't the lowest at this charge.", "r²SCAN": -0.14}, {"member": "cell 2, site 103", "note": "Its form is of a sort that usually isn't the lowest at this charge.", "r²SCAN": 0.1}, {"member": "cell 2, site 115", "note": "Its form leaves a lasting rearrangement of the film. Its form is of a sort that usually isn't the lowest at this charge.", "r²SCAN": -0.05}, {"member": "cell 2, site 126", "note": "Its form leaves a lasting rearrangement of the film. Its form is of a sort that usually isn't the lowest at this charge.", "r²SCAN": -0.02}, {"member": "cell 2, site 153", "note": "Its form leaves a lasting rearrangement of the film. Its form is of a sort that usually isn't the lowest at this charge.", "r²SCAN": -0.09}, {"member": "cell 3, site 109", "note": "Its form leaves a lasting rearrangement of the film. Its form is of a sort that usually isn't the lowest at this charge.", "r²SCAN": -0.09}, {"member": "cell 3, site 120", "note": "Its form leaves a lasting rearrangement of the film. Its form is of a sort that usually isn't the lowest at this charge.", "r²SCAN": -0.1}, {"member": "cell 3, site 122", "note": "Its form leaves a lasting rearrangement of the film. Its form is of a sort that usually isn't the lowest at this charge.", "r²SCAN": -0.14}, {"member": "cell 3, site 87", "note": "Its form is of a sort that usually isn't the lowest at this charge."}, {"member": "cell 4, site 107", "note": "Its form leaves a lasting rearrangement of the film. Its form is of a sort that usually isn't the lowest at this charge.", "r²SCAN": -0.03}, {"member": "cell 4, site 136", "note": "Its form is of a sort that usually isn't the lowest at this charge.", "r²SCAN": 0.01}, {"member": "cell 4, site 83", "note": "Its form is of a sort that usually isn't the lowest at this charge."}, {"member": "cell 4, site 85", "note": "Its form is of a sort that usually isn't the lowest at this charge.", "r²SCAN": -0.24}, {"member": "cell 5, site 118", "note": "Its form is of a sort that usually isn't the lowest at this charge.", "r²SCAN": -0.15}, {"member": "cell 5, site 159", "note": "Its form is of a sort that usually isn't the lowest at this charge.", "r²SCAN": -0.25}, {"member": "cell 5, site 79", "note": "Its form is of a sort that usually isn't the lowest at this charge.", "r²SCAN": -0.09}, {"member": "cell 5, site 81", "note": "Its form is of a sort that usually isn't the lowest at this charge."}, {"member": "cell 6, site 116", "note": "Its form is of a sort that usually isn't the lowest at this charge.", "r²SCAN": 0.01}, {"member": "cell 6, site 120", "note": "Its form is of a sort that usually isn't the lowest at this charge.", "r²SCAN": -0.21}, {"member": "cell 6, site 122", "note": "Its form is of a sort that usually isn't the lowest at this charge.", "r²SCAN": -0.1}, {"member": "cell 6, site 156", "note": "Its form is of a sort that usually isn't the lowest at this charge.", "r²SCAN": -0.07}, {"member": "cell 7, site 108", "note": "Its form lies over another that a wider search found at its site. Its form is of a sort that usually isn't the lowest at this charge.", "r²SCAN": -0.09}, {"note": "Its form leaves a lasting rearrangement of the film. Its form is of a sort that usually isn't the lowest at this charge.", "r²SCAN": -0.42}, {"member": "cell 7, site 125", "note": "Its form is of a sort that usually isn't the lowest at this charge.", "r²SCAN": -0.36}, {"member": "cell 7, site 139", "note": "Its form leaves a lasting rearrangement of the film. Its form is of a sort that usually isn't the lowest at this charge.", "r²SCAN": -0.08}, {"member": "cell 7, site 89", "note": "Its form is of a sort that usually isn't the lowest at this charge."}, {"member": "cell 8, site 121", "note": "Its form leaves a lasting rearrangement of the film. Its form is of a sort that usually isn't the lowest at this charge."}, {"member": "cell 8, site 130", "note": "Its form is of a sort that usually isn't the lowest at this charge."}, {"member": "cell 8, site 133", "note": "Its form is of a sort that usually isn't the lowest at this charge.", "r²SCAN": -0.15}, {"member": "cell 8, site 79", "note": "Its form leaves a lasting rearrangement of the film. Its form is of a sort that usually isn't the lowest at this charge.", "r²SCAN": -0.13}]}, {"quantity": "the change from the perfect film in the number of the cell's O with an initial-state shift of over +0.8 eV at charge −1", "methods_and_checks": ["Plane-wave PAW DFT in VASP 6.6.1, with the potentials In_d, Ga_d_GW, Zn, O and H, at 450 eV, in a periodic amorphous cell of about 72 metal atoms, made self-consistent at the one k-point (¼, ¼, ¼). Each run begins with a rough one in PBEsol, which in a charged cell gives a BRMIX warning, as it starts from neutral atoms. Every run is a single point at a structure that r²SCAN relaxed in our DFT code, in a cell that a learned potential had quenched. A defect's structure is a minimum from a search about one site. It needn't be the lowest there, nor its charge the stable one. The cell has one defect for about 100 O, and a uniform background cancels any charge. Its O are matched to the perfect film's by the least movement, which also names any vacant site, and a distance from the defect is from the nearest of that site and its H. r²SCAN and LAK are meta-GGAs, and HSE06 is a screened hybrid. A shift is a core electron's binding energy, as XPS sees it, less its element's mean in the perfect cell. An initial-state shift has no hole, and is that of the depth of r²SCAN's 1s level, for the metals too. A shift with the hole comes from the cost in total energy of taking an electron from one atom's O 1s, In 3d, Ga 2p or Zn 2p shell and out of the cell, while the valence electrons relax, without spin, and the atoms and the other core electrons are held. That cost less the 1s level's depth is set against its mean over eight O, or two atoms of that metal, drawn at random from the perfect cell, and the difference is added to the initial-state shift. A defect's cell is aligned with the perfect one on the levels of the half of the atoms that lie furthest from the defect. The atoms described are any hydroxyl's O, the nearest metal to any H on metal and, where electrons are trapped, the nearby metal or pair of metals whose spheres gain most s electrons in r²SCAN. Beside an H, those must also match the metals that hold the electrons in our DFT code. If that leaves no O or no metal, the most changed one is added, which is that within 4 Å whose 1s level the defect moves most, up or down. In, Ga and Zn count as bonded to O within 2.65, 2.35 and 2.5 Å, and to H within 2.45, 2.2 and 2.25, and H to O within 1.3. An initial-state shift can have the wrong sign beside a defect: in our first 450 or so defects, r²SCAN's hole added 0.4 to 1.0 eV at a hydroxyl, and took 0.3 to 1.0 eV from a metal with trapped electrons, 0.2 ± 0.1 from a hydride's metal and 0.1 ± 0.2 from an O beside a vacancy. Beside a charged defect that was alone, with no free carriers, the shifts would be roughly 0.2 eV higher for each positive charge and lower for each negative one, which can be 100% of them, and that isn't added. The few drawn atoms leave the zero of the shifts with a hole unsure by about 0.04 eV, or 8% of a shift of 0.5 eV. In five defects' cells, a cutoff of 600 eV or four k-points moved r²SCAN's shifts by at most 0.01 eV, or 2% of their mean size. Between gases, such shifts were within about 5% of those of PySCF with all electrons, though each metal had only two or three gases. No larger cell was tried, and no second code has repeated a film. Against hydroxyls' measured O 1s shifts in eight crystalline hydroxides and oxyhydroxides, r²SCAN's were 14% (0.16 eV) off on average, mostly too small, which passes our bar of 25%. LAK's and HSE06's were 12% off. In amorphous InGaZnO₄, ZnGa₂O₄ and ZnAl₂O₄, seven separations of O 1s from a metal's line, less the same in that metal's own oxide, were 92% (0.23 eV) off in r²SCAN, which misses that bar, though the sources themselves scatter by 0.1 to 0.3 eV. The shifts of metal–metal bonds in GaSe and InSe had the right sign and were 33% too small, but are too few for a test. No shift at a vacancy or a hydride was checked."], "members": [{"member": "cell 1, site 112", "note": "Its form is of a sort that usually isn't the lowest at this charge.", "r²SCAN": 0.0}, {"member": "cell 1, site 132", "note": "Its form leaves a lasting rearrangement of the film. Its form is of a sort that usually isn't the lowest at this charge.", "r²SCAN": 0.0}, {"member": "cell 1, site 73", "note": "Its form is of a sort that usually isn't the lowest at this charge.", "r²SCAN": 0.0}, {"member": "cell 1, site 81", "note": "Its form leaves a lasting rearrangement of the film. Its form is of a sort that usually isn't the lowest at this charge.", "r²SCAN": 1.0}, {"member": "cell 2, site 103", "note": "Its form is of a sort that usually isn't the lowest at this charge.", "r²SCAN": 0.0}, {"member": "cell 2, site 115", "note": "Its form leaves a lasting rearrangement of the film. Its form is of a sort that usually isn't the lowest at this charge.", "r²SCAN": -1.0}, {"member": "cell 2, site 126", "note": "Its form leaves a lasting rearrangement of the film. Its form is of a sort that usually isn't the lowest at this charge.", "r²SCAN": 0.0}, {"member": "cell 2, site 153", "note": "Its form leaves a lasting rearrangement of the film. Its form is of a sort that usually isn't the lowest at this charge.", "r²SCAN": 1.0}, {"member": "cell 3, site 109", "note": "Its form leaves a lasting rearrangement of the film. Its form is of a sort that usually isn't the lowest at this charge.", "r²SCAN": -1.0}, {"member": "cell 3, site 120", "note": "Its form leaves a lasting rearrangement of the film. Its form is of a sort that usually isn't the lowest at this charge.", "r²SCAN": 0.0}, {"member": "cell 3, site 122", "note": "Its form leaves a lasting rearrangement of the film. Its form is of a sort that usually isn't the lowest at this charge.", "r²SCAN": -1.0}, {"member": "cell 3, site 87", "note": "Its form is of a sort that usually isn't the lowest at this charge.", "r²SCAN": -1.0}, {"member": "cell 4, site 107", "note": "Its form leaves a lasting rearrangement of the film. Its form is of a sort that usually isn't the lowest at this charge.", "r²SCAN": 2.0}, {"member": "cell 4, site 136", "note": "Its form is of a sort that usually isn't the lowest at this charge.", "r²SCAN": 2.0}, {"member": "cell 4, site 83", "note": "Its form is of a sort that usually isn't the lowest at this charge.", "r²SCAN": 1.0}, {"member": "cell 4, site 85", "note": "Its form is of a sort that usually isn't the lowest at this charge.", "r²SCAN": 0.0}, {"member": "cell 5, site 118", "note": "Its form is of a sort that usually isn't the lowest at this charge.", "r²SCAN": 0.0}, {"member": "cell 5, site 159", "note": "Its form is of a sort that usually isn't the lowest at this charge.", "r²SCAN": 0.0}, {"member": "cell 5, site 79", "note": "Its form is of a sort that usually isn't the lowest at this charge.", "r²SCAN": 0.0}, {"member": "cell 5, site 81", "note": "Its form is of a sort that usually isn't the lowest at this charge.", "r²SCAN": 0.0}, {"member": "cell 6, site 116", "note": "Its form is of a sort that usually isn't the lowest at this charge.", "r²SCAN": 0.0}, {"member": "cell 6, site 120", "note": "Its form is of a sort that usually isn't the lowest at this charge.", "r²SCAN": 0.0}, {"member": "cell 6, site 122", "note": "Its form is of a sort that usually isn't the lowest at this charge.", "r²SCAN": 0.0}, {"member": "cell 6, site 156", "note": "Its form is of a sort that usually isn't the lowest at this charge.", "r²SCAN": 0.0}, {"member": "cell 7, site 108", "note": "Its form lies over another that a wider search found at its site. Its form is of a sort that usually isn't the lowest at this charge.", "r²SCAN": -1.0}, {"note": "Its form leaves a lasting rearrangement of the film. Its form is of a sort that usually isn't the lowest at this charge.", "r²SCAN": -1.0}, {"member": "cell 7, site 125", "note": "Its form is of a sort that usually isn't the lowest at this charge.", "r²SCAN": -2.0}, {"member": "cell 7, site 139", "note": "Its form leaves a lasting rearrangement of the film. Its form is of a sort that usually isn't the lowest at this charge.", "r²SCAN": -1.0}, {"member": "cell 7, site 89", "note": "Its form is of a sort that usually isn't the lowest at this charge.", "r²SCAN": -2.0}, {"member": "cell 8, site 121", "note": "Its form leaves a lasting rearrangement of the film. Its form is of a sort that usually isn't the lowest at this charge.", "r²SCAN": 2.0}, {"member": "cell 8, site 130", "note": "Its form is of a sort that usually isn't the lowest at this charge.", "r²SCAN": 1.0}, {"member": "cell 8, site 133", "note": "Its form is of a sort that usually isn't the lowest at this charge.", "r²SCAN": 0.0}, {"member": "cell 8, site 79", "note": "Its form leaves a lasting rearrangement of the film. Its form is of a sort that usually isn't the lowest at this charge.", "r²SCAN": 0.0}]}, {"quantity": "the change from the perfect film in the mean initial-state shift of the O other than a hydroxyl's within 4 Å of the defect at charge −1 (with two electrons trapped on metals), in eV", "methods_and_checks": ["Plane-wave PAW DFT in VASP 6.6.1, with the potentials In_d, Ga_d_GW, Zn, O and H, at 450 eV, in a periodic amorphous cell of about 72 metal atoms, made self-consistent at the one k-point (¼, ¼, ¼). Each run begins with a rough one in PBEsol, which in a charged cell gives a BRMIX warning, as it starts from neutral atoms. Every run is a single point at a structure that r²SCAN relaxed in our DFT code, in a cell that a learned potential had quenched. A defect's structure is a minimum from a search about one site. It needn't be the lowest there, nor its charge the stable one. The cell has one defect for about 100 O, and a uniform background cancels any charge. Its O are matched to the perfect film's by the least movement, which also names any vacant site, and a distance from the defect is from the nearest of that site and its H. r²SCAN and LAK are meta-GGAs, and HSE06 is a screened hybrid. A shift is a core electron's binding energy, as XPS sees it, less its element's mean in the perfect cell. An initial-state shift has no hole, and is that of the depth of r²SCAN's 1s level, for the metals too. A shift with the hole comes from the cost in total energy of taking an electron from one atom's O 1s, In 3d, Ga 2p or Zn 2p shell and out of the cell, while the valence electrons relax, without spin, and the atoms and the other core electrons are held. That cost less the 1s level's depth is set against its mean over eight O, or two atoms of that metal, drawn at random from the perfect cell, and the difference is added to the initial-state shift. A defect's cell is aligned with the perfect one on the levels of the half of the atoms that lie furthest from the defect. The atoms described are any hydroxyl's O, the nearest metal to any H on metal and, where electrons are trapped, the nearby metal or pair of metals whose spheres gain most s electrons in r²SCAN. Beside an H, those must also match the metals that hold the electrons in our DFT code. If that leaves no O or no metal, the most changed one is added, which is that within 4 Å whose 1s level the defect moves most, up or down. In, Ga and Zn count as bonded to O within 2.65, 2.35 and 2.5 Å, and to H within 2.45, 2.2 and 2.25, and H to O within 1.3. An initial-state shift can have the wrong sign beside a defect: in our first 450 or so defects, r²SCAN's hole added 0.4 to 1.0 eV at a hydroxyl, and took 0.3 to 1.0 eV from a metal with trapped electrons, 0.2 ± 0.1 from a hydride's metal and 0.1 ± 0.2 from an O beside a vacancy. Beside a charged defect that was alone, with no free carriers, the shifts would be roughly 0.2 eV higher for each positive charge and lower for each negative one, which can be 100% of them, and that isn't added. The few drawn atoms leave the zero of the shifts with a hole unsure by about 0.04 eV, or 8% of a shift of 0.5 eV. In five defects' cells, a cutoff of 600 eV or four k-points moved r²SCAN's shifts by at most 0.01 eV, or 2% of their mean size. Between gases, such shifts were within about 5% of those of PySCF with all electrons, though each metal had only two or three gases. No larger cell was tried, and no second code has repeated a film. Against hydroxyls' measured O 1s shifts in eight crystalline hydroxides and oxyhydroxides, r²SCAN's were 14% (0.16 eV) off on average, mostly too small, which passes our bar of 25%. LAK's and HSE06's were 12% off. In amorphous InGaZnO₄, ZnGa₂O₄ and ZnAl₂O₄, seven separations of O 1s from a metal's line, less the same in that metal's own oxide, were 92% (0.23 eV) off in r²SCAN, which misses that bar, though the sources themselves scatter by 0.1 to 0.3 eV. The shifts of metal–metal bonds in GaSe and InSe had the right sign and were 33% too small, but are too few for a test. No shift at a vacancy or a hydride was checked."], "members": [{"member": "cell 1, site 112", "note": "Its form leaves a lasting rearrangement of the film. Its form is of a sort that in HSE06 is almost never as stable as charge +1, except in Ga-rich films with no In. Its form relaxes to another structure in HSE06.", "r²SCAN": 0.14}, {"member": "cell 1, site 132", "note": "Its form is shallow in r²SCAN, and may ionise in a larger cell. Its form is of a sort that in HSE06 is almost never as stable as charge +1, except in Ga-rich films with no In.", "r²SCAN": -0.13}, {"member": "cell 1, site 73", "note": "Its form lies over another that a wider search found at its site. Its form is of a sort that in HSE06 is almost never as stable as charge +1, except in Ga-rich films with no In."}, {"member": "cell 1, site 81", "note": "Its form is of a sort that in HSE06 is almost never as stable as charge +1, except in Ga-rich films with no In."}, {"member": "cell 2, site 103", "note": "Its form is shallow in r²SCAN, and may ionise in a larger cell. Its form leaves a lasting rearrangement of the film. Its form is of a sort that in HSE06 is almost never as stable as charge +1, except in Ga-rich films with no In.", "r²SCAN": -0.01}, {"member": "cell 2, site 115", "note": "Its form leaves a lasting rearrangement of the film. Its form is of a sort that in HSE06 is almost never as stable as charge +1, except in Ga-rich films with no In.", "r²SCAN": 0.13}, {"member": "cell 2, site 126", "note": "Its form leaves a lasting rearrangement of the film. Its form lies over another that a wider search found at its site. Its form is of a sort that in HSE06 is almost never as stable as charge +1, except in Ga-rich films with no In.", "r²SCAN": -0.05}, {"member": "cell 2, site 153", "note": "Its form is of a sort that in HSE06 is almost never as stable as charge +1, except in Ga-rich films with no In.", "r²SCAN": -0.14}, {"member": "cell 3, site 109", "note": "Its form is shallow in r²SCAN, and may ionise in a larger cell. Its form is of a sort that in HSE06 is almost never as stable as charge +1, except in Ga-rich films with no In.", "r²SCAN": 0.01}, {"member": "cell 3, site 120", "note": "Its form is shallow in r²SCAN, and may ionise in a larger cell. Its form is of a sort that in HSE06 is almost never as stable as charge +1, except in Ga-rich films with no In.", "r²SCAN": -0.26}, {"member": "cell 3, site 122", "note": "Its form is shallow in r²SCAN, and may ionise in a larger cell. Its form is of a sort that in HSE06 is almost never as stable as charge +1, except in Ga-rich films with no In.", "r²SCAN": 0.03}, {"member": "cell 3, site 87", "note": "Its form is shallow in r²SCAN, and may ionise in a larger cell. Its form leaves a lasting rearrangement of the film. Its form is of a sort that in HSE06 is almost never as stable as charge +1, except in Ga-rich films with no In.", "r²SCAN": 0.02}, {"member": "cell 4, site 107", "note": "Its form is shallow in r²SCAN, and may ionise in a larger cell. Its form leaves a lasting rearrangement of the film. Its form is of a sort that in HSE06 is almost never as stable as charge +1, except in Ga-rich films with no In."}, {"member": "cell 4, site 136", "note": "Its form leaves a lasting rearrangement of the film. Its form lies over another that a wider search found at its site. Its form is of a sort that in HSE06 is almost never as stable as charge +1, except in Ga-rich films with no In.", "r²SCAN": -0.21}, {"member": "cell 4, site 83", "note": "Its form leaves a lasting rearrangement of the film. Its form lies over another that a wider search found at its site. Its form is of a sort that in HSE06 is almost never as stable as charge +1, except in Ga-rich films with no In.", "r²SCAN": -0.07}, {"member": "cell 4, site 85", "note": "Its form leaves a lasting rearrangement of the film. Its form is of a sort that in HSE06 is almost never as stable as charge +1, except in Ga-rich films with no In.", "r²SCAN": 0.1}, {"member": "cell 5, site 118", "note": "Its form leaves a lasting rearrangement of the film. Its form lies over another that a wider search found at its site. Its form is of a sort that in HSE06 is almost never as stable as charge +1, except in Ga-rich films with no In.", "r²SCAN": 0.05}, {"member": "cell 5, site 118, from a search of the whole cell", "note": "Its form is shallow in r²SCAN, and may ionise in a larger cell. Its form is of a sort that in HSE06 is almost never as stable as charge +1, except in Ga-rich films with no In."}, {"member": "cell 5, site 159", "note": "Its form is shallow in r²SCAN, and may ionise in a larger cell. Its form is of a sort that in HSE06 is almost never as stable as charge +1, except in Ga-rich films with no In.", "r²SCAN": 0.05}, {"member": "cell 5, site 79", "note": "Its form is shallow in r²SCAN, and may ionise in a larger cell. Its form leaves a lasting rearrangement of the film. Its form lies over another that a wider search found at its site. Its form is of a sort that in HSE06 is almost never as stable as charge +1, except in Ga-rich films with no In.", "r²SCAN": -0.05}, {"member": "cell 5, site 81", "note": "Its form is shallow in r²SCAN, and may ionise in a larger cell. Its form is of a sort that in HSE06 is almost never as stable as charge +1, except in Ga-rich films with no In.", "r²SCAN": -0.05}, {"member": "cell 6, site 116", "note": "Its form is shallow in r²SCAN, and may ionise in a larger cell. Its form leaves a lasting rearrangement of the film. Its form is of a sort that in HSE06 is almost never as stable as charge +1, except in Ga-rich films with no In.", "r²SCAN": 0.1}, {"member": "cell 6, site 120", "note": "Its form leaves a lasting rearrangement of the film. Its form is of a sort that in HSE06 is almost never as stable as charge +1, except in Ga-rich films with no In.", "r²SCAN": -0.24}, {"member": "cell 6, site 122", "note": "Its form is of a sort that in HSE06 is almost never as stable as charge +1, except in Ga-rich films with no In.", "r²SCAN": 0.01}, {"member": "cell 6, site 156", "note": "Its form is of a sort that in HSE06 is almost never as stable as charge +1, except in Ga-rich films with no In."}, {"member": "cell 7, site 108", "note": "Its form leaves a lasting rearrangement of the film. Its form is of a sort that in HSE06 is almost never as stable as charge +1, except in Ga-rich films with no In.", "r²SCAN": 0.08}, {"member": "cell 7, site 125", "note": "Its form leaves a lasting rearrangement of the film. Its form is of a sort that in HSE06 is almost never as stable as charge +1, except in Ga-rich films with no In.", "r²SCAN": -0.27}, {"member": "cell 7, site 139", "note": "Its form is shallow in r²SCAN, and may ionise in a larger cell. Its form leaves a lasting rearrangement of the film. Its form is of a sort that in HSE06 is almost never as stable as charge +1, except in Ga-rich films with no In.", "r²SCAN": -0.01}, {"member": "cell 7, site 89", "note": "Its form is shallow in r²SCAN, and may ionise in a larger cell. Its form leaves a lasting rearrangement of the film. Its form is of a sort that in HSE06 is almost never as stable as charge +1, except in Ga-rich films with no In.", "r²SCAN": -0.05}, {"member": "cell 8, site 121", "note": "Its form is shallow in r²SCAN, and may ionise in a larger cell. Its form lies over another that a wider search found at its site. Its form is of a sort that in HSE06 is almost never as stable as charge +1, except in Ga-rich films with no In.", "r²SCAN": -0.09}, {"member": "cell 8, site 130", "note": "Its form is shallow in r²SCAN, and may ionise in a larger cell. Its form leaves a lasting rearrangement of the film. Its form is of a sort that in HSE06 is almost never as stable as charge +1, except in Ga-rich films with no In.", "r²SCAN": 0.09}, {"member": "cell 8, site 133", "note": "Its form is shallow in r²SCAN, and may ionise in a larger cell. Its form leaves a lasting rearrangement of the film. Its form lies over another that a wider search found at its site. Its form is of a sort that in HSE06 is almost never as stable as charge +1, except in Ga-rich films with no In."}, {"member": "cell 8, site 79", "note": "Its form leaves a lasting rearrangement of the film. Its form is of a sort that in HSE06 is almost never as stable as charge +1, except in Ga-rich films with no In.", "r²SCAN": -0.07}]}, {"quantity": "the change from the perfect film in the number of the cell's O other than a hydroxyl's with an initial-state shift of over +0.8 eV at charge −1 (with two electrons trapped on metals)", "methods_and_checks": ["Plane-wave PAW DFT in VASP 6.6.1, with the potentials In_d, Ga_d_GW, Zn, O and H, at 450 eV, in a periodic amorphous cell of about 72 metal atoms, made self-consistent at the one k-point (¼, ¼, ¼). Each run begins with a rough one in PBEsol, which in a charged cell gives a BRMIX warning, as it starts from neutral atoms. Every run is a single point at a structure that r²SCAN relaxed in our DFT code, in a cell that a learned potential had quenched. A defect's structure is a minimum from a search about one site. It needn't be the lowest there, nor its charge the stable one. The cell has one defect for about 100 O, and a uniform background cancels any charge. Its O are matched to the perfect film's by the least movement, which also names any vacant site, and a distance from the defect is from the nearest of that site and its H. r²SCAN and LAK are meta-GGAs, and HSE06 is a screened hybrid. A shift is a core electron's binding energy, as XPS sees it, less its element's mean in the perfect cell. An initial-state shift has no hole, and is that of the depth of r²SCAN's 1s level, for the metals too. A shift with the hole comes from the cost in total energy of taking an electron from one atom's O 1s, In 3d, Ga 2p or Zn 2p shell and out of the cell, while the valence electrons relax, without spin, and the atoms and the other core electrons are held. That cost less the 1s level's depth is set against its mean over eight O, or two atoms of that metal, drawn at random from the perfect cell, and the difference is added to the initial-state shift. A defect's cell is aligned with the perfect one on the levels of the half of the atoms that lie furthest from the defect. The atoms described are any hydroxyl's O, the nearest metal to any H on metal and, where electrons are trapped, the nearby metal or pair of metals whose spheres gain most s electrons in r²SCAN. Beside an H, those must also match the metals that hold the electrons in our DFT code. If that leaves no O or no metal, the most changed one is added, which is that within 4 Å whose 1s level the defect moves most, up or down. In, Ga and Zn count as bonded to O within 2.65, 2.35 and 2.5 Å, and to H within 2.45, 2.2 and 2.25, and H to O within 1.3. An initial-state shift can have the wrong sign beside a defect: in our first 450 or so defects, r²SCAN's hole added 0.4 to 1.0 eV at a hydroxyl, and took 0.3 to 1.0 eV from a metal with trapped electrons, 0.2 ± 0.1 from a hydride's metal and 0.1 ± 0.2 from an O beside a vacancy. Beside a charged defect that was alone, with no free carriers, the shifts would be roughly 0.2 eV higher for each positive charge and lower for each negative one, which can be 100% of them, and that isn't added. The few drawn atoms leave the zero of the shifts with a hole unsure by about 0.04 eV, or 8% of a shift of 0.5 eV. In five defects' cells, a cutoff of 600 eV or four k-points moved r²SCAN's shifts by at most 0.01 eV, or 2% of their mean size. Between gases, such shifts were within about 5% of those of PySCF with all electrons, though each metal had only two or three gases. No larger cell was tried, and no second code has repeated a film. Against hydroxyls' measured O 1s shifts in eight crystalline hydroxides and oxyhydroxides, r²SCAN's were 14% (0.16 eV) off on average, mostly too small, which passes our bar of 25%. LAK's and HSE06's were 12% off. In amorphous InGaZnO₄, ZnGa₂O₄ and ZnAl₂O₄, seven separations of O 1s from a metal's line, less the same in that metal's own oxide, were 92% (0.23 eV) off in r²SCAN, which misses that bar, though the sources themselves scatter by 0.1 to 0.3 eV. The shifts of metal–metal bonds in GaSe and InSe had the right sign and were 33% too small, but are too few for a test. No shift at a vacancy or a hydride was checked."], "members": [{"member": "cell 1, site 112", "note": "Its form leaves a lasting rearrangement of the film. Its form is of a sort that in HSE06 is almost never as stable as charge +1, except in Ga-rich films with no In. Its form relaxes to another structure in HSE06.", "r²SCAN": 1.0}, {"member": "cell 1, site 132", "note": "Its form is shallow in r²SCAN, and may ionise in a larger cell. Its form is of a sort that in HSE06 is almost never as stable as charge +1, except in Ga-rich films with no In.", "r²SCAN": 1.0}, {"member": "cell 1, site 73", "note": "Its form lies over another that a wider search found at its site. Its form is of a sort that in HSE06 is almost never as stable as charge +1, except in Ga-rich films with no In.", "r²SCAN": 0.0}, {"member": "cell 1, site 81", "note": "Its form is of a sort that in HSE06 is almost never as stable as charge +1, except in Ga-rich films with no In.", "r²SCAN": 0.0}, {"member": "cell 2, site 103", "note": "Its form is shallow in r²SCAN, and may ionise in a larger cell. Its form leaves a lasting rearrangement of the film. Its form is of a sort that in HSE06 is almost never as stable as charge +1, except in Ga-rich films with no In.", "r²SCAN": 0.0}, {"member": "cell 2, site 115", "note": "Its form leaves a lasting rearrangement of the film. Its form is of a sort that in HSE06 is almost never as stable as charge +1, except in Ga-rich films with no In.", "r²SCAN": -2.0}, {"member": "cell 2, site 126", "note": "Its form leaves a lasting rearrangement of the film. Its form lies over another that a wider search found at its site. Its form is of a sort that in HSE06 is almost never as stable as charge +1, except in Ga-rich films with no In.", "r²SCAN": 0.0}, {"member": "cell 2, site 153", "note": "Its form is of a sort that in HSE06 is almost never as stable as charge +1, except in Ga-rich films with no In.", "r²SCAN": -1.0}, {"member": "cell 3, site 109", "note": "Its form is shallow in r²SCAN, and may ionise in a larger cell. Its form is of a sort that in HSE06 is almost never as stable as charge +1, except in Ga-rich films with no In.", "r²SCAN": 0.0}, {"member": "cell 3, site 120", "note": "Its form is shallow in r²SCAN, and may ionise in a larger cell. Its form is of a sort that in HSE06 is almost never as stable as charge +1, except in Ga-rich films with no In.", "r²SCAN": 1.0}, {"member": "cell 3, site 122", "note": "Its form is shallow in r²SCAN, and may ionise in a larger cell. Its form is of a sort that in HSE06 is almost never as stable as charge +1, except in Ga-rich films with no In.", "r²SCAN": -1.0}, {"member": "cell 3, site 87", "note": "Its form is shallow in r²SCAN, and may ionise in a larger cell. Its form leaves a lasting rearrangement of the film. Its form is of a sort that in HSE06 is almost never as stable as charge +1, except in Ga-rich films with no In.", "r²SCAN": -1.0}, {"member": "cell 4, site 107", "note": "Its form is shallow in r²SCAN, and may ionise in a larger cell. Its form leaves a lasting rearrangement of the film. Its form is of a sort that in HSE06 is almost never as stable as charge +1, except in Ga-rich films with no In.", "r²SCAN": 3.0}, {"member": "cell 4, site 136", "note": "Its form leaves a lasting rearrangement of the film. Its form lies over another that a wider search found at its site. Its form is of a sort that in HSE06 is almost never as stable as charge +1, except in Ga-rich films with no In.", "r²SCAN": 1.0}, {"member": "cell 4, site 83", "note": "Its form leaves a lasting rearrangement of the film. Its form lies over another that a wider search found at its site. Its form is of a sort that in HSE06 is almost never as stable as charge +1, except in Ga-rich films with no In.", "r²SCAN": 0.0}, {"member": "cell 4, site 85", "note": "Its form leaves a lasting rearrangement of the film. Its form is of a sort that in HSE06 is almost never as stable as charge +1, except in Ga-rich films with no In.", "r²SCAN": 1.0}, {"member": "cell 5, site 118", "note": "Its form leaves a lasting rearrangement of the film. Its form lies over another that a wider search found at its site. Its form is of a sort that in HSE06 is almost never as stable as charge +1, except in Ga-rich films with no In.", "r²SCAN": 0.0}, {"member": "cell 5, site 118, from a search of the whole cell", "note": "Its form is shallow in r²SCAN, and may ionise in a larger cell. Its form is of a sort that in HSE06 is almost never as stable as charge +1, except in Ga-rich films with no In.", "r²SCAN": 0.0}, {"member": "cell 5, site 159", "note": "Its form is shallow in r²SCAN, and may ionise in a larger cell. Its form is of a sort that in HSE06 is almost never as stable as charge +1, except in Ga-rich films with no In.", "r²SCAN": 0.0}, {"member": "cell 5, site 79", "note": "Its form is shallow in r²SCAN, and may ionise in a larger cell. Its form leaves a lasting rearrangement of the film. Its form lies over another that a wider search found at its site. Its form is of a sort that in HSE06 is almost never as stable as charge +1, except in Ga-rich films with no In.", "r²SCAN": 0.0}, {"member": "cell 5, site 81", "note": "Its form is shallow in r²SCAN, and may ionise in a larger cell. Its form is of a sort that in HSE06 is almost never as stable as charge +1, except in Ga-rich films with no In.", "r²SCAN": 0.0}, {"member": "cell 6, site 116", "note": "Its form is shallow in r²SCAN, and may ionise in a larger cell. Its form leaves a lasting rearrangement of the film. Its form is of a sort that in HSE06 is almost never as stable as charge +1, except in Ga-rich films with no In.", "r²SCAN": -1.0}, {"member": "cell 6, site 120", "note": "Its form leaves a lasting rearrangement of the film. Its form is of a sort that in HSE06 is almost never as stable as charge +1, except in Ga-rich films with no In.", "r²SCAN": 0.0}, {"member": "cell 6, site 122", "note": "Its form is of a sort that in HSE06 is almost never as stable as charge +1, except in Ga-rich films with no In.", "r²SCAN": 0.0}, {"member": "cell 6, site 156", "note": "Its form is of a sort that in HSE06 is almost never as stable as charge +1, except in Ga-rich films with no In.", "r²SCAN": 0.0}, {"member": "cell 7, site 108", "note": "Its form leaves a lasting rearrangement of the film. Its form is of a sort that in HSE06 is almost never as stable as charge +1, except in Ga-rich films with no In.", "r²SCAN": 0.0}, {"member": "cell 7, site 125", "note": "Its form leaves a lasting rearrangement of the film. Its form is of a sort that in HSE06 is almost never as stable as charge +1, except in Ga-rich films with no In.", "r²SCAN": -2.0}, {"member": "cell 7, site 139", "note": "Its form is shallow in r²SCAN, and may ionise in a larger cell. Its form leaves a lasting rearrangement of the film. Its form is of a sort that in HSE06 is almost never as stable as charge +1, except in Ga-rich films with no In.", "r²SCAN": -1.0}, {"member": "cell 7, site 89", "note": "Its form is shallow in r²SCAN, and may ionise in a larger cell. Its form leaves a lasting rearrangement of the film. Its form is of a sort that in HSE06 is almost never as stable as charge +1, except in Ga-rich films with no In.", "r²SCAN": -1.0}, {"member": "cell 8, site 121", "note": "Its form is shallow in r²SCAN, and may ionise in a larger cell. Its form lies over another that a wider search found at its site. Its form is of a sort that in HSE06 is almost never as stable as charge +1, except in Ga-rich films with no In.", "r²SCAN": 1.0}, {"member": "cell 8, site 130", "note": "Its form is shallow in r²SCAN, and may ionise in a larger cell. Its form leaves a lasting rearrangement of the film. Its form is of a sort that in HSE06 is almost never as stable as charge +1, except in Ga-rich films with no In.", "r²SCAN": 1.0}, {"member": "cell 8, site 133", "note": "Its form is shallow in r²SCAN, and may ionise in a larger cell. Its form leaves a lasting rearrangement of the film. Its form lies over another that a wider search found at its site. Its form is of a sort that in HSE06 is almost never as stable as charge +1, except in Ga-rich films with no In.", "r²SCAN": 0.0}, {"member": "cell 8, site 79", "note": "Its form leaves a lasting rearrangement of the film. Its form is of a sort that in HSE06 is almost never as stable as charge +1, except in Ga-rich films with no In.", "r²SCAN": 0.0}]}, {"quantity": "the change from the perfect film in the mean initial-state shift of the O other than a hydroxyl's within 4 Å of the defect at charge +1, in eV", "methods_and_checks": ["Plane-wave PAW DFT in VASP 6.6.1, with the potentials In_d, Ga_d_GW, Zn, O and H, at 450 eV, in a periodic amorphous cell of about 72 metal atoms, made self-consistent at the one k-point (¼, ¼, ¼). Each run begins with a rough one in PBEsol, which in a charged cell gives a BRMIX warning, as it starts from neutral atoms. Every run is a single point at a structure that r²SCAN relaxed in our DFT code, in a cell that a learned potential had quenched. A defect's structure is a minimum from a search about one site. It needn't be the lowest there, nor its charge the stable one. The cell has one defect for about 100 O, and a uniform background cancels any charge. Its O are matched to the perfect film's by the least movement, which also names any vacant site, and a distance from the defect is from the nearest of that site and its H. r²SCAN and LAK are meta-GGAs, and HSE06 is a screened hybrid. A shift is a core electron's binding energy, as XPS sees it, less its element's mean in the perfect cell. An initial-state shift has no hole, and is that of the depth of r²SCAN's 1s level, for the metals too. A shift with the hole comes from the cost in total energy of taking an electron from one atom's O 1s, In 3d, Ga 2p or Zn 2p shell and out of the cell, while the valence electrons relax, without spin, and the atoms and the other core electrons are held. That cost less the 1s level's depth is set against its mean over eight O, or two atoms of that metal, drawn at random from the perfect cell, and the difference is added to the initial-state shift. A defect's cell is aligned with the perfect one on the levels of the half of the atoms that lie furthest from the defect. The atoms described are any hydroxyl's O, the nearest metal to any H on metal and, where electrons are trapped, the nearby metal or pair of metals whose spheres gain most s electrons in r²SCAN. Beside an H, those must also match the metals that hold the electrons in our DFT code. If that leaves no O or no metal, the most changed one is added, which is that within 4 Å whose 1s level the defect moves most, up or down. In, Ga and Zn count as bonded to O within 2.65, 2.35 and 2.5 Å, and to H within 2.45, 2.2 and 2.25, and H to O within 1.3. An initial-state shift can have the wrong sign beside a defect: in our first 450 or so defects, r²SCAN's hole added 0.4 to 1.0 eV at a hydroxyl, and took 0.3 to 1.0 eV from a metal with trapped electrons, 0.2 ± 0.1 from a hydride's metal and 0.1 ± 0.2 from an O beside a vacancy. Beside a charged defect that was alone, with no free carriers, the shifts would be roughly 0.2 eV higher for each positive charge and lower for each negative one, which can be 100% of them, and that isn't added. The few drawn atoms leave the zero of the shifts with a hole unsure by about 0.04 eV, or 8% of a shift of 0.5 eV. In five defects' cells, a cutoff of 600 eV or four k-points moved r²SCAN's shifts by at most 0.01 eV, or 2% of their mean size. Between gases, such shifts were within about 5% of those of PySCF with all electrons, though each metal had only two or three gases. No larger cell was tried, and no second code has repeated a film. Against hydroxyls' measured O 1s shifts in eight crystalline hydroxides and oxyhydroxides, r²SCAN's were 14% (0.16 eV) off on average, mostly too small, which passes our bar of 25%. LAK's and HSE06's were 12% off. In amorphous InGaZnO₄, ZnGa₂O₄ and ZnAl₂O₄, seven separations of O 1s from a metal's line, less the same in that metal's own oxide, were 92% (0.23 eV) off in r²SCAN, which misses that bar, though the sources themselves scatter by 0.1 to 0.3 eV. The shifts of metal–metal bonds in GaSe and InSe had the right sign and were 33% too small, but are too few for a test. No shift at a vacancy or a hydride was checked."], "members": [{"member": "cell 1, site 112", "r²SCAN": 0.05}, {"member": "cell 1, site 132", "note": "Its form lies over another that a wider search found at its site.", "r²SCAN": 0.0}, {"member": "cell 1, site 132, from a later search", "note": "Its form leaves a lasting rearrangement of the film.", "r²SCAN": -0.04}, {"member": "cell 1, site 73", "r²SCAN": 0.01}, {"member": "cell 1, site 81", "note": "Its form lies over another that a wider search found at its site.", "r²SCAN": 0.16}, {"member": "cell 2, site 103", "note": "Its form leaves a lasting rearrangement of the film.", "r²SCAN": 0.24}, {"member": "cell 2, site 115", "r²SCAN": 0.15}, {"member": "cell 2, site 126", "r²SCAN": 0.1}, {"member": "cell 2, site 153", "r²SCAN": 0.08}, {"member": "cell 3, site 109", "r²SCAN": 0.09}, {"member": "cell 3, site 120", "r²SCAN": -0.09}, {"member": "cell 3, site 122", "r²SCAN": 0.14}, {"member": "cell 3, site 87", "r²SCAN": 0.11}, {"member": "cell 4, site 107", "note": "Its form leaves a lasting rearrangement of the film.", "r²SCAN": 0.06}, {"member": "cell 4, site 136", "r²SCAN": 0.08}, {"member": "cell 4, site 83", "r²SCAN": 0.09}, {"member": "cell 4, site 85", "r²SCAN": 0.16}, {"member": "cell 5, site 118", "r²SCAN": 0.14}, {"member": "cell 5, site 159", "r²SCAN": 0.22}, {"member": "cell 5, site 79", "r²SCAN": 0.03}, {"member": "cell 5, site 81", "r²SCAN": 0.1}, {"member": "cell 6, site 116", "note": "Its form lies over another that a wider search found at its site.", "r²SCAN": 0.22}, {"member": "cell 6, site 116, from a later search", "note": "Its form leaves a lasting rearrangement of the film.", "r²SCAN": 0.1}, {"member": "cell 6, site 120"}, {"member": "cell 6, site 122", "note": "Its form leaves a lasting rearrangement of the film.", "r²SCAN": 0.06}, {"member": "cell 6, site 156", "r²SCAN": 0.1}, {"member": "cell 7, site 108", "r²SCAN": -0.04}, {"member": "cell 7, site 125", "r²SCAN": 0.26}, {"member": "cell 7, site 139"}, {"member": "cell 7, site 89", "r²SCAN": 0.16}, {"member": "cell 8, site 121", "note": "Its form leaves a lasting rearrangement of the film.", "r²SCAN": 0.24}, {"member": "cell 8, site 130", "r²SCAN": 0.14}, {"member": "cell 8, site 133", "note": "Its form leaves a lasting rearrangement of the film.", "r²SCAN": 0.03}, {"member": "cell 8, site 79", "r²SCAN": 0.1}]}, {"quantity": "the change from the perfect film in the number of the cell's O other than a hydroxyl's with an initial-state shift of over +0.8 eV at charge +1", "methods_and_checks": ["Plane-wave PAW DFT in VASP 6.6.1, with the potentials In_d, Ga_d_GW, Zn, O and H, at 450 eV, in a periodic amorphous cell of about 72 metal atoms, made self-consistent at the one k-point (¼, ¼, ¼). Each run begins with a rough one in PBEsol, which in a charged cell gives a BRMIX warning, as it starts from neutral atoms. Every run is a single point at a structure that r²SCAN relaxed in our DFT code, in a cell that a learned potential had quenched. A defect's structure is a minimum from a search about one site. It needn't be the lowest there, nor its charge the stable one. The cell has one defect for about 100 O, and a uniform background cancels any charge. Its O are matched to the perfect film's by the least movement, which also names any vacant site, and a distance from the defect is from the nearest of that site and its H. r²SCAN and LAK are meta-GGAs, and HSE06 is a screened hybrid. A shift is a core electron's binding energy, as XPS sees it, less its element's mean in the perfect cell. An initial-state shift has no hole, and is that of the depth of r²SCAN's 1s level, for the metals too. A shift with the hole comes from the cost in total energy of taking an electron from one atom's O 1s, In 3d, Ga 2p or Zn 2p shell and out of the cell, while the valence electrons relax, without spin, and the atoms and the other core electrons are held. That cost less the 1s level's depth is set against its mean over eight O, or two atoms of that metal, drawn at random from the perfect cell, and the difference is added to the initial-state shift. A defect's cell is aligned with the perfect one on the levels of the half of the atoms that lie furthest from the defect. The atoms described are any hydroxyl's O, the nearest metal to any H on metal and, where electrons are trapped, the nearby metal or pair of metals whose spheres gain most s electrons in r²SCAN. Beside an H, those must also match the metals that hold the electrons in our DFT code. If that leaves no O or no metal, the most changed one is added, which is that within 4 Å whose 1s level the defect moves most, up or down. In, Ga and Zn count as bonded to O within 2.65, 2.35 and 2.5 Å, and to H within 2.45, 2.2 and 2.25, and H to O within 1.3. An initial-state shift can have the wrong sign beside a defect: in our first 450 or so defects, r²SCAN's hole added 0.4 to 1.0 eV at a hydroxyl, and took 0.3 to 1.0 eV from a metal with trapped electrons, 0.2 ± 0.1 from a hydride's metal and 0.1 ± 0.2 from an O beside a vacancy. Beside a charged defect that was alone, with no free carriers, the shifts would be roughly 0.2 eV higher for each positive charge and lower for each negative one, which can be 100% of them, and that isn't added. The few drawn atoms leave the zero of the shifts with a hole unsure by about 0.04 eV, or 8% of a shift of 0.5 eV. In five defects' cells, a cutoff of 600 eV or four k-points moved r²SCAN's shifts by at most 0.01 eV, or 2% of their mean size. Between gases, such shifts were within about 5% of those of PySCF with all electrons, though each metal had only two or three gases. No larger cell was tried, and no second code has repeated a film. Against hydroxyls' measured O 1s shifts in eight crystalline hydroxides and oxyhydroxides, r²SCAN's were 14% (0.16 eV) off on average, mostly too small, which passes our bar of 25%. LAK's and HSE06's were 12% off. In amorphous InGaZnO₄, ZnGa₂O₄ and ZnAl₂O₄, seven separations of O 1s from a metal's line, less the same in that metal's own oxide, were 92% (0.23 eV) off in r²SCAN, which misses that bar, though the sources themselves scatter by 0.1 to 0.3 eV. The shifts of metal–metal bonds in GaSe and InSe had the right sign and were 33% too small, but are too few for a test. No shift at a vacancy or a hydride was checked."], "members": [{"member": "cell 1, site 112", "r²SCAN": 0.0}, {"member": "cell 1, site 132", "note": "Its form lies over another that a wider search found at its site.", "r²SCAN": 1.0}, {"member": "cell 1, site 132, from a later search", "note": "Its form leaves a lasting rearrangement of the film.", "r²SCAN": 1.0}, {"member": "cell 1, site 73", "r²SCAN": 0.0}, {"member": "cell 1, site 81", "note": "Its form lies over another that a wider search found at its site.", "r²SCAN": 1.0}, {"member": "cell 2, site 103", "note": "Its form leaves a lasting rearrangement of the film.", "r²SCAN": 2.0}, {"member": "cell 2, site 115", "r²SCAN": 1.0}, {"member": "cell 2, site 126", "r²SCAN": 1.0}, {"member": "cell 2, site 153", "r²SCAN": 0.0}, {"member": "cell 3, site 109", "r²SCAN": 1.0}, {"member": "cell 3, site 120", "r²SCAN": -1.0}, {"member": "cell 3, site 122", "r²SCAN": 0.0}, {"member": "cell 3, site 87", "r²SCAN": 0.0}, {"member": "cell 4, site 107", "note": "Its form leaves a lasting rearrangement of the film.", "r²SCAN": 1.0}, {"member": "cell 4, site 136", "r²SCAN": 0.0}, {"member": "cell 4, site 83", "r²SCAN": 2.0}, {"member": "cell 4, site 85", "r²SCAN": 3.0}, {"member": "cell 5, site 118", "r²SCAN": 0.0}, {"member": "cell 5, site 159", "r²SCAN": 1.0}, {"member": "cell 5, site 79", "r²SCAN": 2.0}, {"member": "cell 5, site 81", "r²SCAN": 0.0}, {"member": "cell 6, site 116", "note": "Its form lies over another that a wider search found at its site.", "r²SCAN": 0.0}, {"member": "cell 6, site 116, from a later search", "note": "Its form leaves a lasting rearrangement of the film.", "r²SCAN": 0.0}, {"member": "cell 6, site 120", "r²SCAN": 0.0}, {"member": "cell 6, site 122", "note": "Its form leaves a lasting rearrangement of the film.", "r²SCAN": 1.0}, {"member": "cell 6, site 156", "r²SCAN": 0.0}, {"member": "cell 7, site 108", "r²SCAN": -1.0}, {"member": "cell 7, site 125", "r²SCAN": -1.0}, {"member": "cell 7, site 139", "r²SCAN": 0.0}, {"member": "cell 7, site 89", "r²SCAN": 1.0}, {"member": "cell 8, site 121", "note": "Its form leaves a lasting rearrangement of the film.", "r²SCAN": 4.0}, {"member": "cell 8, site 130", "r²SCAN": 1.0}, {"member": "cell 8, site 133", "note": "Its form leaves a lasting rearrangement of the film.", "r²SCAN": 2.0}, {"member": "cell 8, site 79", "r²SCAN": 2.0}]}, {"quantity": "the Ga 2p shift of the nearest metal to an H on metal at charge −1, with the hole, in eV", "methods_and_checks": ["Plane-wave PAW DFT in VASP 6.6.1, with the potentials In_d, Ga_d_GW, Zn, O and H, at 450 eV, in a periodic amorphous cell of about 72 metal atoms, made self-consistent at the one k-point (¼, ¼, ¼). Each run begins with a rough one in PBEsol, which in a charged cell gives a BRMIX warning, as it starts from neutral atoms. Every run is a single point at a structure that r²SCAN relaxed in our DFT code, in a cell that a learned potential had quenched. A defect's structure is a minimum from a search about one site. It needn't be the lowest there, nor its charge the stable one. The cell has one defect for about 100 O, and a uniform background cancels any charge. Its O are matched to the perfect film's by the least movement, which also names any vacant site, and a distance from the defect is from the nearest of that site and its H. r²SCAN and LAK are meta-GGAs, and HSE06 is a screened hybrid. A shift is a core electron's binding energy, as XPS sees it, less its element's mean in the perfect cell. An initial-state shift has no hole, and is that of the depth of r²SCAN's 1s level, for the metals too. A shift with the hole comes from the cost in total energy of taking an electron from one atom's O 1s, In 3d, Ga 2p or Zn 2p shell and out of the cell, while the valence electrons relax, without spin, and the atoms and the other core electrons are held. That cost less the 1s level's depth is set against its mean over eight O, or two atoms of that metal, drawn at random from the perfect cell, and the difference is added to the initial-state shift. A defect's cell is aligned with the perfect one on the levels of the half of the atoms that lie furthest from the defect. The atoms described are any hydroxyl's O, the nearest metal to any H on metal and, where electrons are trapped, the nearby metal or pair of metals whose spheres gain most s electrons in r²SCAN. Beside an H, those must also match the metals that hold the electrons in our DFT code. If that leaves no O or no metal, the most changed one is added, which is that within 4 Å whose 1s level the defect moves most, up or down. In, Ga and Zn count as bonded to O within 2.65, 2.35 and 2.5 Å, and to H within 2.45, 2.2 and 2.25, and H to O within 1.3. An initial-state shift can have the wrong sign beside a defect: in our first 450 or so defects, r²SCAN's hole added 0.4 to 1.0 eV at a hydroxyl, and took 0.3 to 1.0 eV from a metal with trapped electrons, 0.2 ± 0.1 from a hydride's metal and 0.1 ± 0.2 from an O beside a vacancy. Beside a charged defect that was alone, with no free carriers, the shifts would be roughly 0.2 eV higher for each positive charge and lower for each negative one, which can be 100% of them, and that isn't added. The few drawn atoms leave the zero of the shifts with a hole unsure by about 0.04 eV, or 8% of a shift of 0.5 eV. In five defects' cells, a cutoff of 600 eV or four k-points moved r²SCAN's shifts by at most 0.01 eV, or 2% of their mean size. Between gases, such shifts were within about 5% of those of PySCF with all electrons, though each metal had only two or three gases. No larger cell was tried, and no second code has repeated a film. Against hydroxyls' measured O 1s shifts in eight crystalline hydroxides and oxyhydroxides, r²SCAN's were 14% (0.16 eV) off on average, mostly too small, which passes our bar of 25%. LAK's and HSE06's were 12% off. In amorphous InGaZnO₄, ZnGa₂O₄ and ZnAl₂O₄, seven separations of O 1s from a metal's line, less the same in that metal's own oxide, were 92% (0.23 eV) off in r²SCAN, which misses that bar, though the sources themselves scatter by 0.1 to 0.3 eV. The shifts of metal–metal bonds in GaSe and InSe had the right sign and were 33% too small, but are too few for a test. No shift at a vacancy or a hydride was checked."], "members": [{"note": "Its form is of a sort that usually isn't the lowest at this charge.", "r²SCAN": -0.22, "LAK": -0.25, "HSE06": -0.24}, {"member": "cell 1, site 132, Ga 18 (3 O and 1 H)", "note": "Its form leaves a lasting rearrangement of the film. Its form is of a sort that usually isn't the lowest at this charge.", "r²SCAN": -0.18, "LAK": -0.2, "HSE06": -0.21}, {"member": "cell 2, site 103, Ga 23 (4 O and 1 H)", "note": "Its form is of a sort that usually isn't the lowest at this charge.", "r²SCAN": 0.01, "LAK": 0.03, "HSE06": 0.0}, {"member": "cell 3, site 109, Ga 27 (3 O and 1 H)", "note": "Its form leaves a lasting rearrangement of the film. Its form is of a sort that usually isn't the lowest at this charge.", "r²SCAN": 0.22, "LAK": 0.18, "HSE06": 0.2}, {"member": "cell 5, site 159, Ga 26 (4 O and 1 H)", "note": "Its form is of a sort that usually isn't the lowest at this charge.", "r²SCAN": -0.04, "LAK": -0.04, "HSE06": -0.05}, {"member": "cell 5, site 81, Ga 18 (5 O and 1 H)", "note": "Its form is of a sort that usually isn't the lowest at this charge.", "r²SCAN": -0.09, "LAK": -0.03}, {"member": "cell 6, site 156, Ga 33 (3 O and 1 H)", "note": "Its form is of a sort that usually isn't the lowest at this charge.", "r²SCAN": -0.34, "LAK": -0.36, "HSE06": -0.37}, {"member": "cell 8, site 130, Ga 28 (4 O and 1 H)", "note": "Its form is of a sort that usually isn't the lowest at this charge.", "r²SCAN": -0.2, "HSE06": -0.22}, {"member": "cell 8, site 79, Ga 20 (4 O and 1 H)", "note": "Its form leaves a lasting rearrangement of the film. Its form is of a sort that usually isn't the lowest at this charge.", "r²SCAN": -0.2, "LAK": -0.18, "HSE06": -0.22}]}, {"quantity": "the Ga 2p shift of a metal with a share of the trapped electrons at charge −1 (with two electrons trapped on metals), with the hole, in eV", "methods_and_checks": ["Plane-wave PAW DFT in VASP 6.6.1, with the potentials In_d, Ga_d_GW, Zn, O and H, at 450 eV, in a periodic amorphous cell of about 72 metal atoms, made self-consistent at the one k-point (¼, ¼, ¼). Each run begins with a rough one in PBEsol, which in a charged cell gives a BRMIX warning, as it starts from neutral atoms. Every run is a single point at a structure that r²SCAN relaxed in our DFT code, in a cell that a learned potential had quenched. A defect's structure is a minimum from a search about one site. It needn't be the lowest there, nor its charge the stable one. The cell has one defect for about 100 O, and a uniform background cancels any charge. Its O are matched to the perfect film's by the least movement, which also names any vacant site, and a distance from the defect is from the nearest of that site and its H. r²SCAN and LAK are meta-GGAs, and HSE06 is a screened hybrid. A shift is a core electron's binding energy, as XPS sees it, less its element's mean in the perfect cell. An initial-state shift has no hole, and is that of the depth of r²SCAN's 1s level, for the metals too. A shift with the hole comes from the cost in total energy of taking an electron from one atom's O 1s, In 3d, Ga 2p or Zn 2p shell and out of the cell, while the valence electrons relax, without spin, and the atoms and the other core electrons are held. That cost less the 1s level's depth is set against its mean over eight O, or two atoms of that metal, drawn at random from the perfect cell, and the difference is added to the initial-state shift. A defect's cell is aligned with the perfect one on the levels of the half of the atoms that lie furthest from the defect. The atoms described are any hydroxyl's O, the nearest metal to any H on metal and, where electrons are trapped, the nearby metal or pair of metals whose spheres gain most s electrons in r²SCAN. Beside an H, those must also match the metals that hold the electrons in our DFT code. If that leaves no O or no metal, the most changed one is added, which is that within 4 Å whose 1s level the defect moves most, up or down. In, Ga and Zn count as bonded to O within 2.65, 2.35 and 2.5 Å, and to H within 2.45, 2.2 and 2.25, and H to O within 1.3. An initial-state shift can have the wrong sign beside a defect: in our first 450 or so defects, r²SCAN's hole added 0.4 to 1.0 eV at a hydroxyl, and took 0.3 to 1.0 eV from a metal with trapped electrons, 0.2 ± 0.1 from a hydride's metal and 0.1 ± 0.2 from an O beside a vacancy. Beside a charged defect that was alone, with no free carriers, the shifts would be roughly 0.2 eV higher for each positive charge and lower for each negative one, which can be 100% of them, and that isn't added. The few drawn atoms leave the zero of the shifts with a hole unsure by about 0.04 eV, or 8% of a shift of 0.5 eV. In five defects' cells, a cutoff of 600 eV or four k-points moved r²SCAN's shifts by at most 0.01 eV, or 2% of their mean size. Between gases, such shifts were within about 5% of those of PySCF with all electrons, though each metal had only two or three gases. No larger cell was tried, and no second code has repeated a film. Against hydroxyls' measured O 1s shifts in eight crystalline hydroxides and oxyhydroxides, r²SCAN's were 14% (0.16 eV) off on average, mostly too small, which passes our bar of 25%. LAK's and HSE06's were 12% off. In amorphous InGaZnO₄, ZnGa₂O₄ and ZnAl₂O₄, seven separations of O 1s from a metal's line, less the same in that metal's own oxide, were 92% (0.23 eV) off in r²SCAN, which misses that bar, though the sources themselves scatter by 0.1 to 0.3 eV. The shifts of metal–metal bonds in GaSe and InSe had the right sign and were 33% too small, but are too few for a test. No shift at a vacancy or a hydride was checked."], "members": [{"note": "Its form leaves a lasting rearrangement of the film. Its form is of a sort that in HSE06 is almost never as stable as charge +1, except in Ga-rich films with no In. Its form relaxes to another structure in HSE06.", "r²SCAN": -0.5, "LAK": -0.57, "HSE06": -0.53}, {"member": "cell 1, site 81, Ga 29 (3 O)", "note": "Its form is of a sort that in HSE06 is almost never as stable as charge +1, except in Ga-rich films with no In.", "r²SCAN": -0.51, "LAK": -0.56, "HSE06": -0.56}, {"member": "cell 4, site 85, Ga 22 (3 O)", "note": "Its form leaves a lasting rearrangement of the film. Its form is of a sort that in HSE06 is almost never as stable as charge +1, except in Ga-rich films with no In.", "r²SCAN": -0.51, "LAK": -0.54, "HSE06": -0.53}, {"member": "cell 5, site 81, Ga 19 (3 O)", "note": "Its form is shallow in r²SCAN, and may ionise in a larger cell. Its form is of a sort that in HSE06 is almost never as stable as charge +1, except in Ga-rich films with no In.", "r²SCAN": -0.69, "LAK": -0.7}, {"note": "Its form leaves a lasting rearrangement of the film. Its form is of a sort that in HSE06 is almost never as stable as charge +1, except in Ga-rich films with no In.", "HSE06": -0.7}, {"member": "cell 7, site 125, Ga 27 (3 O)", "note": "Its form leaves a lasting rearrangement of the film. Its form is of a sort that in HSE06 is almost never as stable as charge +1, except in Ga-rich films with no In.", "LAK": -0.75, "HSE06": -0.81}, {"member": "cell 7, site 89, Ga 29 (3 O)", "note": "Its form is shallow in r²SCAN, and may ionise in a larger cell. Its form leaves a lasting rearrangement of the film. Its form is of a sort that in HSE06 is almost never as stable as charge +1, except in Ga-rich films with no In.", "r²SCAN": -0.58, "LAK": -0.59}, {"member": "cell 8, site 79, Ga 32 (3 O)", "note": "Its form leaves a lasting rearrangement of the film. Its form is of a sort that in HSE06 is almost never as stable as charge +1, except in Ga-rich films with no In.", "r²SCAN": -0.5, "LAK": -0.57, "HSE06": -0.53}]}, {"quantity": "the In 3d shift of a metal with a share of the trapped electrons at charge −1 (with two electrons trapped on metals), with the hole, in eV", "methods_and_checks": ["Plane-wave PAW DFT in VASP 6.6.1, with the potentials In_d, Ga_d_GW, Zn, O and H, at 450 eV, in a periodic amorphous cell of about 72 metal atoms, made self-consistent at the one k-point (¼, ¼, ¼). Each run begins with a rough one in PBEsol, which in a charged cell gives a BRMIX warning, as it starts from neutral atoms. Every run is a single point at a structure that r²SCAN relaxed in our DFT code, in a cell that a learned potential had quenched. A defect's structure is a minimum from a search about one site. It needn't be the lowest there, nor its charge the stable one. The cell has one defect for about 100 O, and a uniform background cancels any charge. Its O are matched to the perfect film's by the least movement, which also names any vacant site, and a distance from the defect is from the nearest of that site and its H. r²SCAN and LAK are meta-GGAs, and HSE06 is a screened hybrid. A shift is a core electron's binding energy, as XPS sees it, less its element's mean in the perfect cell. An initial-state shift has no hole, and is that of the depth of r²SCAN's 1s level, for the metals too. A shift with the hole comes from the cost in total energy of taking an electron from one atom's O 1s, In 3d, Ga 2p or Zn 2p shell and out of the cell, while the valence electrons relax, without spin, and the atoms and the other core electrons are held. That cost less the 1s level's depth is set against its mean over eight O, or two atoms of that metal, drawn at random from the perfect cell, and the difference is added to the initial-state shift. A defect's cell is aligned with the perfect one on the levels of the half of the atoms that lie furthest from the defect. The atoms described are any hydroxyl's O, the nearest metal to any H on metal and, where electrons are trapped, the nearby metal or pair of metals whose spheres gain most s electrons in r²SCAN. Beside an H, those must also match the metals that hold the electrons in our DFT code. If that leaves no O or no metal, the most changed one is added, which is that within 4 Å whose 1s level the defect moves most, up or down. In, Ga and Zn count as bonded to O within 2.65, 2.35 and 2.5 Å, and to H within 2.45, 2.2 and 2.25, and H to O within 1.3. An initial-state shift can have the wrong sign beside a defect: in our first 450 or so defects, r²SCAN's hole added 0.4 to 1.0 eV at a hydroxyl, and took 0.3 to 1.0 eV from a metal with trapped electrons, 0.2 ± 0.1 from a hydride's metal and 0.1 ± 0.2 from an O beside a vacancy. Beside a charged defect that was alone, with no free carriers, the shifts would be roughly 0.2 eV higher for each positive charge and lower for each negative one, which can be 100% of them, and that isn't added. The few drawn atoms leave the zero of the shifts with a hole unsure by about 0.04 eV, or 8% of a shift of 0.5 eV. In five defects' cells, a cutoff of 600 eV or four k-points moved r²SCAN's shifts by at most 0.01 eV, or 2% of their mean size. Between gases, such shifts were within about 5% of those of PySCF with all electrons, though each metal had only two or three gases. No larger cell was tried, and no second code has repeated a film. Against hydroxyls' measured O 1s shifts in eight crystalline hydroxides and oxyhydroxides, r²SCAN's were 14% (0.16 eV) off on average, mostly too small, which passes our bar of 25%. LAK's and HSE06's were 12% off. In amorphous InGaZnO₄, ZnGa₂O₄ and ZnAl₂O₄, seven separations of O 1s from a metal's line, less the same in that metal's own oxide, were 92% (0.23 eV) off in r²SCAN, which misses that bar, though the sources themselves scatter by 0.1 to 0.3 eV. The shifts of metal–metal bonds in GaSe and InSe had the right sign and were 33% too small, but are too few for a test. No shift at a vacancy or a hydride was checked."], "members": [{"note": "Its form leaves a lasting rearrangement of the film. Its form is of a sort that in HSE06 is almost never as stable as charge +1, except in Ga-rich films with no In. Its form relaxes to another structure in HSE06.", "r²SCAN": 0.01, "LAK": 0.02, "HSE06": 0.01}, {"member": "cell 1, site 132, In 14 (3 O)", "note": "Its form is shallow in r²SCAN, and may ionise in a larger cell. Its form is of a sort that in HSE06 is almost never as stable as charge +1, except in Ga-rich films with no In.", "r²SCAN": -1.05, "LAK": -1.07, "HSE06": -1.14}, {"member": "cell 1, site 73, In 7 (3 O)", "note": "Its form lies over another that a wider search found at its site. Its form is of a sort that in HSE06 is almost never as stable as charge +1, except in Ga-rich films with no In.", "r²SCAN": -0.25, "LAK": -0.24, "HSE06": -0.26}, {"member": "cell 2, site 103, In 6 (5 O)", "note": "Its form is shallow in r²SCAN, and may ionise in a larger cell. Its form leaves a lasting rearrangement of the film. Its form is of a sort that in HSE06 is almost never as stable as charge +1, except in Ga-rich films with no In.", "HSE06": -0.25}, {"member": "cell 2, site 103, In 9 (4 O)", "note": "Its form is shallow in r²SCAN, and may ionise in a larger cell. Its form leaves a lasting rearrangement of the film. Its form is of a sort that in HSE06 is almost never as stable as charge +1, except in Ga-rich films with no In.", "r²SCAN": -0.47, "LAK": -0.5, "HSE06": -0.51}, {"member": "cell 2, site 115, In 14 (3 O)", "note": "Its form leaves a lasting rearrangement of the film. Its form is of a sort that in HSE06 is almost never as stable as charge +1, except in Ga-rich films with no In.", "r²SCAN": -0.48, "LAK": -0.48, "HSE06": -0.51}, {"member": "cell 2, site 153, In 14 (3 O)", "note": "Its form is of a sort that in HSE06 is almost never as stable as charge +1, except in Ga-rich films with no In.", "r²SCAN": -0.47, "LAK": -0.51, "HSE06": -0.5}, {"member": "cell 3, site 109, In 7 (5 O)", "note": "Its form is shallow in r²SCAN, and may ionise in a larger cell. Its form is of a sort that in HSE06 is almost never as stable as charge +1, except in Ga-rich films with no In.", "r²SCAN": -0.27, "LAK": -0.25, "HSE06": -0.38}, {"member": "cell 3, site 120, In 10 (4 O)", "note": "Its form is shallow in r²SCAN, and may ionise in a larger cell. Its form is of a sort that in HSE06 is almost never as stable as charge +1, except in Ga-rich films with no In.", "r²SCAN": -0.85, "HSE06": -0.99}, {"member": "cell 3, site 122, In 15 (4 O)", "note": "Its form is shallow in r²SCAN, and may ionise in a larger cell. Its form is of a sort that in HSE06 is almost never as stable as charge +1, except in Ga-rich films with no In.", "r²SCAN": -0.63, "LAK": -0.65}, {"member": "cell 3, site 87, In 15 (4 O)", "note": "Its form is shallow in r²SCAN, and may ionise in a larger cell. Its form leaves a lasting rearrangement of the film. Its form is of a sort that in HSE06 is almost never as stable as charge +1, except in Ga-rich films with no In.", "LAK": -0.68, "HSE06": -0.76}, {"note": "Its form is shallow in r²SCAN, and may ionise in a larger cell. Its form leaves a lasting rearrangement of the film. Its form is of a sort that in HSE06 is almost never as stable as charge +1, except in Ga-rich films with no In."}, {"note": "Its form is shallow in r²SCAN, and may ionise in a larger cell. Its form leaves a lasting rearrangement of the film. Its form is of a sort that in HSE06 is almost never as stable as charge +1, except in Ga-rich films with no In.", "LAK": -0.8}, {"member": "cell 4, site 136, In 9 (3 O)", "note": "Its form leaves a lasting rearrangement of the film. Its form lies over another that a wider search found at its site. Its form is of a sort that in HSE06 is almost never as stable as charge +1, except in Ga-rich films with no In.", "r²SCAN": -0.25, "LAK": -0.28, "HSE06": -0.25}, {"member": "cell 4, site 83, In 10 (4 O)", "note": "Its form leaves a lasting rearrangement of the film. Its form lies over another that a wider search found at its site. Its form is of a sort that in HSE06 is almost never as stable as charge +1, except in Ga-rich films with no In.", "r²SCAN": -0.4, "LAK": -0.43, "HSE06": -0.43}, {"member": "cell 4, site 83, In 12 (4 O)", "note": "Its form leaves a lasting rearrangement of the film. Its form lies over another that a wider search found at its site. Its form is of a sort that in HSE06 is almost never as stable as charge +1, except in Ga-rich films with no In.", "r²SCAN": -0.32, "LAK": -0.37, "HSE06": -0.35}, {"member": "cell 5, site 118, from a search of the whole cell, In 0 (2 O)", "note": "Its form is shallow in r²SCAN, and may ionise in a larger cell. Its form is of a sort that in HSE06 is almost never as stable as charge +1, except in Ga-rich films with no In.", "r²SCAN": -0.8}, {"member": "cell 5, site 159, In 3 (4 O)", "note": "Its form is shallow in r²SCAN, and may ionise in a larger cell. Its form is of a sort that in HSE06 is almost never as stable as charge +1, except in Ga-rich films with no In.", "r²SCAN": -1.18, "LAK": -1.18, "HSE06": -1.4}, {"member": "cell 5, site 79, In 14 (3 O)", "note": "Its form is shallow in r²SCAN, and may ionise in a larger cell. Its form leaves a lasting rearrangement of the film. Its form lies over another that a wider search found at its site. Its form is of a sort that in HSE06 is almost never as stable as charge +1, except in Ga-rich films with no In.", "r²SCAN": -0.28, "LAK": -0.25, "HSE06": -0.34}, {"member": "cell 6, site 116, In 6 (3 O)", "note": "Its form is shallow in r²SCAN, and may ionise in a larger cell. Its form leaves a lasting rearrangement of the film. Its form is of a sort that in HSE06 is almost never as stable as charge +1, except in Ga-rich films with no In.", "r²SCAN": -0.59, "LAK": -0.6, "HSE06": -0.7}, {"member": "cell 6, site 120, In 8 (3 O)", "note": "Its form leaves a lasting rearrangement of the film. Its form is of a sort that in HSE06 is almost never as stable as charge +1, except in Ga-rich films with no In.", "r²SCAN": 0.01, "LAK": 0.0, "HSE06": 0.0}, {"member": "cell 6, site 122, In 3 (3 O)", "note": "Its form is of a sort that in HSE06 is almost never as stable as charge +1, except in Ga-rich films with no In.", "r²SCAN": -0.29, "LAK": -0.3, "HSE06": -0.34}, {"member": "cell 6, site 156, In 8 (4 O)", "note": "Its form is of a sort that in HSE06 is almost never as stable as charge +1, except in Ga-rich films with no In.", "r²SCAN": -0.18, "HSE06": -0.24}, {"member": "cell 7, site 139, In 10 (5 O)", "note": "Its form is shallow in r²SCAN, and may ionise in a larger cell. Its form leaves a lasting rearrangement of the film. Its form is of a sort that in HSE06 is almost never as stable as charge +1, except in Ga-rich films with no In.", "r²SCAN": -1.03, "LAK": -1.02, "HSE06": -1.24}, {"member": "cell 7, site 89, In 2 (4 O)", "note": "Its form is shallow in r²SCAN, and may ionise in a larger cell. Its form leaves a lasting rearrangement of the film. Its form is of a sort that in HSE06 is almost never as stable as charge +1, except in Ga-rich films with no In.", "r²SCAN": -0.3, "LAK": -0.31, "HSE06": -0.36}, {"member": "cell 8, site 121, In 1 (4 O)", "note": "Its form is shallow in r²SCAN, and may ionise in a larger cell. Its form lies over another that a wider search found at its site. Its form is of a sort that in HSE06 is almost never as stable as charge +1, except in Ga-rich films with no In.", "r²SCAN": -0.66, "LAK": -0.7, "HSE06": -0.82}, {"member": "cell 8, site 130, In 15 (4 O)", "note": "Its form is shallow in r²SCAN, and may ionise in a larger cell. Its form leaves a lasting rearrangement of the film. Its form is of a sort that in HSE06 is almost never as stable as charge +1, except in Ga-rich films with no In.", "r²SCAN": -0.41, "LAK": -0.43, "HSE06": -0.53}, {"member": "cell 8, site 133, In 4 (5 O)", "note": "Its form is shallow in r²SCAN, and may ionise in a larger cell. Its form leaves a lasting rearrangement of the film. Its form lies over another that a wider search found at its site. Its form is of a sort that in HSE06 is almost never as stable as charge +1, except in Ga-rich films with no In.", "r²SCAN": -0.91, "LAK": -0.96}, {"member": "cell 8, site 79, In 15 (4 O)", "note": "Its form leaves a lasting rearrangement of the film. Its form is of a sort that in HSE06 is almost never as stable as charge +1, except in Ga-rich films with no In.", "r²SCAN": -0.32, "LAK": -0.36, "HSE06": -0.41}]}, {"quantity": "the O 1s shift of a hydroxyl's O at charge −1 (with two electrons trapped on metals), with the hole, in eV", "methods_and_checks": ["Plane-wave PAW DFT in VASP 6.6.1, with the potentials In_d, Ga_d_GW, Zn, O and H, at 450 eV, in a periodic amorphous cell of about 72 metal atoms, made self-consistent at the one k-point (¼, ¼, ¼). Each run begins with a rough one in PBEsol, which in a charged cell gives a BRMIX warning, as it starts from neutral atoms. Every run is a single point at a structure that r²SCAN relaxed in our DFT code, in a cell that a learned potential had quenched. A defect's structure is a minimum from a search about one site. It needn't be the lowest there, nor its charge the stable one. The cell has one defect for about 100 O, and a uniform background cancels any charge. Its O are matched to the perfect film's by the least movement, which also names any vacant site, and a distance from the defect is from the nearest of that site and its H. r²SCAN and LAK are meta-GGAs, and HSE06 is a screened hybrid. A shift is a core electron's binding energy, as XPS sees it, less its element's mean in the perfect cell. An initial-state shift has no hole, and is that of the depth of r²SCAN's 1s level, for the metals too. A shift with the hole comes from the cost in total energy of taking an electron from one atom's O 1s, In 3d, Ga 2p or Zn 2p shell and out of the cell, while the valence electrons relax, without spin, and the atoms and the other core electrons are held. That cost less the 1s level's depth is set against its mean over eight O, or two atoms of that metal, drawn at random from the perfect cell, and the difference is added to the initial-state shift. A defect's cell is aligned with the perfect one on the levels of the half of the atoms that lie furthest from the defect. The atoms described are any hydroxyl's O, the nearest metal to any H on metal and, where electrons are trapped, the nearby metal or pair of metals whose spheres gain most s electrons in r²SCAN. Beside an H, those must also match the metals that hold the electrons in our DFT code. If that leaves no O or no metal, the most changed one is added, which is that within 4 Å whose 1s level the defect moves most, up or down. In, Ga and Zn count as bonded to O within 2.65, 2.35 and 2.5 Å, and to H within 2.45, 2.2 and 2.25, and H to O within 1.3. An initial-state shift can have the wrong sign beside a defect: in our first 450 or so defects, r²SCAN's hole added 0.4 to 1.0 eV at a hydroxyl, and took 0.3 to 1.0 eV from a metal with trapped electrons, 0.2 ± 0.1 from a hydride's metal and 0.1 ± 0.2 from an O beside a vacancy. Beside a charged defect that was alone, with no free carriers, the shifts would be roughly 0.2 eV higher for each positive charge and lower for each negative one, which can be 100% of them, and that isn't added. The few drawn atoms leave the zero of the shifts with a hole unsure by about 0.04 eV, or 8% of a shift of 0.5 eV. In five defects' cells, a cutoff of 600 eV or four k-points moved r²SCAN's shifts by at most 0.01 eV, or 2% of their mean size. Between gases, such shifts were within about 5% of those of PySCF with all electrons, though each metal had only two or three gases. No larger cell was tried, and no second code has repeated a film. Against hydroxyls' measured O 1s shifts in eight crystalline hydroxides and oxyhydroxides, r²SCAN's were 14% (0.16 eV) off on average, mostly too small, which passes our bar of 25%. LAK's and HSE06's were 12% off. In amorphous InGaZnO₄, ZnGa₂O₄ and ZnAl₂O₄, seven separations of O 1s from a metal's line, less the same in that metal's own oxide, were 92% (0.23 eV) off in r²SCAN, which misses that bar, though the sources themselves scatter by 0.1 to 0.3 eV. The shifts of metal–metal bonds in GaSe and InSe had the right sign and were 33% too small, but are too few for a test. No shift at a vacancy or a hydride was checked."], "members": [{"note": "Its form leaves a lasting rearrangement of the film. Its form is of a sort that in HSE06 is almost never as stable as charge +1, except in Ga-rich films with no In. Its form relaxes to another structure in HSE06.", "r²SCAN": 1.29, "LAK": 1.43, "HSE06": 1.33}, {"member": "cell 1, site 132, O 95 (InZn2)", "note": "Its form is shallow in r²SCAN, and may ionise in a larger cell. Its form is of a sort that in HSE06 is almost never as stable as charge +1, except in Ga-rich films with no In.", "LAK": 1.25}, {"member": "cell 1, site 73, O 160 (InZn2)", "note": "Its form lies over another that a wider search found at its site. Its form is of a sort that in HSE06 is almost never as stable as charge +1, except in Ga-rich films with no In.", "r²SCAN": 1.05, "LAK": 1.15, "HSE06": 1.05}, {"member": "cell 1, site 81, O 117 (GaZn)", "note": "Its form is of a sort that in HSE06 is almost never as stable as charge +1, except in Ga-rich films with no In.", "r²SCAN": 0.44, "LAK": 0.55, "HSE06": 0.43}, {"member": "cell 2, site 103, O 83 (In2Ga)", "note": "Its form is shallow in r²SCAN, and may ionise in a larger cell. Its form leaves a lasting rearrangement of the film. Its form is of a sort that in HSE06 is almost never as stable as charge +1, except in Ga-rich films with no In.", "r²SCAN": 0.96, "LAK": 1.05, "HSE06": 0.91}, {"member": "cell 2, site 115, O 90 (In2)", "note": "Its form leaves a lasting rearrangement of the film. Its form is of a sort that in HSE06 is almost never as stable as charge +1, except in Ga-rich films with no In.", "r²SCAN": 1.0, "LAK": 1.16, "HSE06": 1.03}, {"member": "cell 2, site 126, O 102 (InGaZn)", "note": "Its form leaves a lasting rearrangement of the film. Its form lies over another that a wider search found at its site. Its form is of a sort that in HSE06 is almost never as stable as charge +1, except in Ga-rich films with no In.", "r²SCAN": 1.52, "LAK": 1.6, "HSE06": 1.53}, {"member": "cell 2, site 153, O 123 (InZn2)", "note": "Its form is of a sort that in HSE06 is almost never as stable as charge +1, except in Ga-rich films with no In.", "r²SCAN": 0.43, "LAK": 0.52, "HSE06": 0.39}, {"member": "cell 3, site 109, O 144 (InZn2)", "note": "Its form is shallow in r²SCAN, and may ionise in a larger cell. Its form is of a sort that in HSE06 is almost never as stable as charge +1, except in Ga-rich films with no In.", "r²SCAN": 1.0, "HSE06": 0.97}, {"member": "cell 3, site 120, O 120 (InZn2)", "note": "Its form is shallow in r²SCAN, and may ionise in a larger cell. Its form is of a sort that in HSE06 is almost never as stable as charge +1, except in Ga-rich films with no In.", "r²SCAN": 0.71, "HSE06": 0.68}, {"note": "Its form is shallow in r²SCAN, and may ionise in a larger cell. Its form is of a sort that in HSE06 is almost never as stable as charge +1, except in Ga-rich films with no In.", "r²SCAN": 1.87, "LAK": 2.0, "HSE06": 1.92}, {"member": "cell 3, site 87, O 133 (InZn2)", "note": "Its form is shallow in r²SCAN, and may ionise in a larger cell. Its form leaves a lasting rearrangement of the film. Its form is of a sort that in HSE06 is almost never as stable as charge +1, except in Ga-rich films with no In.", "r²SCAN": 0.97, "LAK": 1.08, "HSE06": 0.97}, {"note": "Its form is shallow in r²SCAN, and may ionise in a larger cell. Its form leaves a lasting rearrangement of the film. Its form is of a sort that in HSE06 is almost never as stable as charge +1, except in Ga-rich films with no In."}, {"member": "cell 4, site 136, O 161 (InZn2)", "note": "Its form leaves a lasting rearrangement of the film. Its form lies over another that a wider search found at its site. Its form is of a sort that in HSE06 is almost never as stable as charge +1, except in Ga-rich films with no In.", "r²SCAN": 1.17, "LAK": 1.25, "HSE06": 1.17}, {"member": "cell 4, site 83, O 119 (InGa)", "note": "Its form leaves a lasting rearrangement of the film. Its form lies over another that a wider search found at its site. Its form is of a sort that in HSE06 is almost never as stable as charge +1, except in Ga-rich films with no In.", "r²SCAN": 1.6, "LAK": 1.72, "HSE06": 1.64}, {"member": "cell 4, site 85, O 97 (InZn2)", "note": "Its form leaves a lasting rearrangement of the film. Its form is of a sort that in HSE06 is almost never as stable as charge +1, except in Ga-rich films with no In.", "r²SCAN": 1.7, "LAK": 1.85, "HSE06": 1.75}, {"member": "cell 5, site 118, O 142 (InGaZn)", "note": "Its form leaves a lasting rearrangement of the film. Its form lies over another that a wider search found at its site. Its form is of a sort that in HSE06 is almost never as stable as charge +1, except in Ga-rich films with no In.", "r²SCAN": 1.61, "LAK": 1.73, "HSE06": 1.62}, {"member": "cell 5, site 118, from a search of the whole cell, O 123 (GaZn)", "note": "Its form is shallow in r²SCAN, and may ionise in a larger cell. Its form is of a sort that in HSE06 is almost never as stable as charge +1, except in Ga-rich films with no In.", "r²SCAN": 1.13, "LAK": 1.23}, {"member": "cell 5, site 159, O 147 (Zn3)", "note": "Its form is shallow in r²SCAN, and may ionise in a larger cell. Its form is of a sort that in HSE06 is almost never as stable as charge +1, except in Ga-rich films with no In.", "r²SCAN": 0.67, "LAK": 0.72, "HSE06": 0.57}, {"member": "cell 5, site 79, O 79 (In2Ga)", "note": "Its form is shallow in r²SCAN, and may ionise in a larger cell. Its form leaves a lasting rearrangement of the film. Its form lies over another that a wider search found at its site. Its form is of a sort that in HSE06 is almost never as stable as charge +1, except in Ga-rich films with no In.", "r²SCAN": 1.28, "LAK": 1.41, "HSE06": 1.28}, {"member": "cell 5, site 81, O 94 (Zn3)", "note": "Its form is shallow in r²SCAN, and may ionise in a larger cell. Its form is of a sort that in HSE06 is almost never as stable as charge +1, except in Ga-rich films with no In.", "r²SCAN": 0.48, "LAK": 0.52, "HSE06": 0.41}, {"member": "cell 6, site 116, O 116 (InZn2)", "note": "Its form is shallow in r²SCAN, and may ionise in a larger cell. Its form leaves a lasting rearrangement of the film. Its form is of a sort that in HSE06 is almost never as stable as charge +1, except in Ga-rich films with no In.", "r²SCAN": 1.24, "LAK": 1.37, "HSE06": 1.21}, {"member": "cell 6, site 120, O 129 (InGaZn)", "note": "Its form leaves a lasting rearrangement of the film. Its form is of a sort that in HSE06 is almost never as stable as charge +1, except in Ga-rich films with no In.", "r²SCAN": 0.34, "LAK": 0.45, "HSE06": 0.32}, {"member": "cell 6, site 122, O 75 (Zn2)", "note": "Its form is of a sort that in HSE06 is almost never as stable as charge +1, except in Ga-rich films with no In.", "r²SCAN": 1.36, "LAK": 1.5, "HSE06": 1.37}, {"member": "cell 6, site 156, O 129 (InGaZn)", "note": "Its form is of a sort that in HSE06 is almost never as stable as charge +1, except in Ga-rich films with no In.", "r²SCAN": 1.16, "LAK": 1.26, "HSE06": 1.15}, {"note": "Its form leaves a lasting rearrangement of the film. Its form is of a sort that in HSE06 is almost never as stable as charge +1, except in Ga-rich films with no In.", "r²SCAN": 1.0, "HSE06": 1.0}, {"member": "cell 7, site 125, O 152 (GaZn)", "note": "Its form leaves a lasting rearrangement of the film. Its form is of a sort that in HSE06 is almost never as stable as charge +1, except in Ga-rich films with no In.", "r²SCAN": 1.14, "LAK": 1.25, "HSE06": 1.17}, {"member": "cell 7, site 139, O 117 (Zn3)", "note": "Its form is shallow in r²SCAN, and may ionise in a larger cell. Its form leaves a lasting rearrangement of the film. Its form is of a sort that in HSE06 is almost never as stable as charge +1, except in Ga-rich films with no In.", "r²SCAN": 1.61, "LAK": 1.7, "HSE06": 1.55}, {"member": "cell 7, site 89, O 120 (InZn2)", "note": "Its form is shallow in r²SCAN, and may ionise in a larger cell. Its form leaves a lasting rearrangement of the film. Its form is of a sort that in HSE06 is almost never as stable as charge +1, except in Ga-rich films with no In.", "r²SCAN": 0.55, "LAK": 0.65, "HSE06": 0.53}, {"member": "cell 8, site 121, O 141 (InZn2)", "note": "Its form is shallow in r²SCAN, and may ionise in a larger cell. Its form lies over another that a wider search found at its site. Its form is of a sort that in HSE06 is almost never as stable as charge +1, except in Ga-rich films with no In.", "LAK": 0.24, "HSE06": 0.1}, {"member": "cell 8, site 130, O 99 (In2Zn)", "note": "Its form is shallow in r²SCAN, and may ionise in a larger cell. Its form leaves a lasting rearrangement of the film. Its form is of a sort that in HSE06 is almost never as stable as charge +1, except in Ga-rich films with no In.", "r²SCAN": 1.55, "LAK": 1.68, "HSE06": 1.53}, {"member": "cell 8, site 133, O 82 (Zn3)", "note": "Its form is shallow in r²SCAN, and may ionise in a larger cell. Its form leaves a lasting rearrangement of the film. Its form lies over another that a wider search found at its site. Its form is of a sort that in HSE06 is almost never as stable as charge +1, except in Ga-rich films with no In.", "r²SCAN": 0.76, "LAK": 0.8, "HSE06": 0.69}, {"member": "cell 8, site 79, O 90 (GaZn2)", "note": "Its form leaves a lasting rearrangement of the film. Its form is of a sort that in HSE06 is almost never as stable as charge +1, except in Ga-rich films with no In.", "r²SCAN": 0.61, "HSE06": 0.59}]}, {"quantity": "the O 1s shift of a hydroxyl's O at charge +1, with the hole, in eV", "methods_and_checks": ["Plane-wave PAW DFT in VASP 6.6.1, with the potentials In_d, Ga_d_GW, Zn, O and H, at 450 eV, in a periodic amorphous cell of about 72 metal atoms, made self-consistent at the one k-point (¼, ¼, ¼). Each run begins with a rough one in PBEsol, which in a charged cell gives a BRMIX warning, as it starts from neutral atoms. Every run is a single point at a structure that r²SCAN relaxed in our DFT code, in a cell that a learned potential had quenched. A defect's structure is a minimum from a search about one site. It needn't be the lowest there, nor its charge the stable one. The cell has one defect for about 100 O, and a uniform background cancels any charge. Its O are matched to the perfect film's by the least movement, which also names any vacant site, and a distance from the defect is from the nearest of that site and its H. r²SCAN and LAK are meta-GGAs, and HSE06 is a screened hybrid. A shift is a core electron's binding energy, as XPS sees it, less its element's mean in the perfect cell. An initial-state shift has no hole, and is that of the depth of r²SCAN's 1s level, for the metals too. A shift with the hole comes from the cost in total energy of taking an electron from one atom's O 1s, In 3d, Ga 2p or Zn 2p shell and out of the cell, while the valence electrons relax, without spin, and the atoms and the other core electrons are held. That cost less the 1s level's depth is set against its mean over eight O, or two atoms of that metal, drawn at random from the perfect cell, and the difference is added to the initial-state shift. A defect's cell is aligned with the perfect one on the levels of the half of the atoms that lie furthest from the defect. The atoms described are any hydroxyl's O, the nearest metal to any H on metal and, where electrons are trapped, the nearby metal or pair of metals whose spheres gain most s electrons in r²SCAN. Beside an H, those must also match the metals that hold the electrons in our DFT code. If that leaves no O or no metal, the most changed one is added, which is that within 4 Å whose 1s level the defect moves most, up or down. In, Ga and Zn count as bonded to O within 2.65, 2.35 and 2.5 Å, and to H within 2.45, 2.2 and 2.25, and H to O within 1.3. An initial-state shift can have the wrong sign beside a defect: in our first 450 or so defects, r²SCAN's hole added 0.4 to 1.0 eV at a hydroxyl, and took 0.3 to 1.0 eV from a metal with trapped electrons, 0.2 ± 0.1 from a hydride's metal and 0.1 ± 0.2 from an O beside a vacancy. Beside a charged defect that was alone, with no free carriers, the shifts would be roughly 0.2 eV higher for each positive charge and lower for each negative one, which can be 100% of them, and that isn't added. The few drawn atoms leave the zero of the shifts with a hole unsure by about 0.04 eV, or 8% of a shift of 0.5 eV. In five defects' cells, a cutoff of 600 eV or four k-points moved r²SCAN's shifts by at most 0.01 eV, or 2% of their mean size. Between gases, such shifts were within about 5% of those of PySCF with all electrons, though each metal had only two or three gases. No larger cell was tried, and no second code has repeated a film. Against hydroxyls' measured O 1s shifts in eight crystalline hydroxides and oxyhydroxides, r²SCAN's were 14% (0.16 eV) off on average, mostly too small, which passes our bar of 25%. LAK's and HSE06's were 12% off. In amorphous InGaZnO₄, ZnGa₂O₄ and ZnAl₂O₄, seven separations of O 1s from a metal's line, less the same in that metal's own oxide, were 92% (0.23 eV) off in r²SCAN, which misses that bar, though the sources themselves scatter by 0.1 to 0.3 eV. The shifts of metal–metal bonds in GaSe and InSe had the right sign and were 33% too small, but are too few for a test. No shift at a vacancy or a hydride was checked."], "members": [{"r²SCAN": 0.82, "LAK": 0.96, "HSE06": 0.83}, {"member": "cell 1, site 132, O 127 (GaZn)", "note": "Its form lies over another that a wider search found at its site.", "r²SCAN": 1.41, "HSE06": 1.46}, {"member": "cell 1, site 132, from a later search, O 74 (InZn2)", "note": "Its form leaves a lasting rearrangement of the film.", "r²SCAN": 0.78, "HSE06": 0.77}, {"member": "cell 1, site 73, O 160 (InZn)", "r²SCAN": 1.01, "LAK": 1.17, "HSE06": 1.04}, {"member": "cell 1, site 81, O 77 (InZn2)", "note": "Its form lies over another that a wider search found at its site.", "r²SCAN": 1.1, "LAK": 1.24, "HSE06": 1.1}, {"member": "cell 2, site 103, O 82 (GaZn)", "note": "Its form leaves a lasting rearrangement of the film.", "r²SCAN": 1.46, "LAK": 1.58, "HSE06": 1.47}, {"member": "cell 2, site 115, O 90 (In2Zn)", "r²SCAN": 1.39, "LAK": 1.53, "HSE06": 1.42}, {"member": "cell 2, site 126, O 138 (In2Zn)", "r²SCAN": 1.92, "LAK": 2.07, "HSE06": 1.95}, {"member": "cell 2, site 153, O 123 (In2Zn)", "r²SCAN": 1.35, "LAK": 1.5, "HSE06": 1.36}, {"member": "cell 3, site 109, O 111 (InZn2)", "r²SCAN": 1.64, "LAK": 1.79, "HSE06": 1.68}, {"member": "cell 3, site 120, O 76 (Zn3)", "r²SCAN": 1.28, "LAK": 1.37, "HSE06": 1.28}, {"r²SCAN": 2.09, "LAK": 2.22, "HSE06": 2.16}, {"member": "cell 3, site 87, O 142 (InGaZn)", "r²SCAN": 1.8, "LAK": 1.95, "HSE06": 1.83}, {"note": "Its form leaves a lasting rearrangement of the film."}, {"member": "cell 4, site 136, O 152 (GaZn2)", "r²SCAN": 1.79, "LAK": 1.93, "HSE06": 1.84}, {"member": "cell 4, site 83, O 88 (GaZn)", "r²SCAN": 2.29, "LAK": 2.43, "HSE06": 2.35}, {"member": "cell 4, site 85, O 97 (InZn2)", "r²SCAN": 1.95, "LAK": 2.09, "HSE06": 2.02}, {"member": "cell 5, site 118, O 118 (InGa)", "r²SCAN": 1.65, "LAK": 1.78, "HSE06": 1.69}, {"member": "cell 5, site 159, O 147 (InZn2)", "r²SCAN": 1.62, "LAK": 1.74, "HSE06": 1.66}, {"member": "cell 5, site 79, O 131 (InZn2)", "r²SCAN": 1.87, "LAK": 2.0, "HSE06": 1.92}, {"member": "cell 5, site 81, O 160 (InZn2)", "r²SCAN": 1.76, "LAK": 1.89, "HSE06": 1.79}, {"member": "cell 6, site 116, O 106 (In2Zn)", "note": "Its form lies over another that a wider search found at its site.", "r²SCAN": 1.25, "LAK": 1.39, "HSE06": 1.27}, {"member": "cell 6, site 116, from a later search, O 106 (In2Zn)", "note": "Its form leaves a lasting rearrangement of the film.", "r²SCAN": 1.13, "LAK": 1.27, "HSE06": 1.15}, {"member": "cell 6, site 120, O 76 (InZn2)", "r²SCAN": 1.36, "LAK": 1.5, "HSE06": 1.38}, {"member": "cell 6, site 122, O 103 (Zn3)", "note": "Its form leaves a lasting rearrangement of the film.", "r²SCAN": 2.03, "LAK": 2.18, "HSE06": 2.08}, {"member": "cell 6, site 156, O 140 (GaZn)", "r²SCAN": 1.99, "LAK": 2.17, "HSE06": 2.02}, {"r²SCAN": 0.97, "LAK": 1.14, "HSE06": 1.0}, {"member": "cell 7, site 125, O 120 (InGaZn)", "r²SCAN": 1.49, "LAK": 1.58, "HSE06": 1.53}, {"member": "cell 7, site 139, O 98 (InGaZn)", "r²SCAN": 2.36, "LAK": 2.5, "HSE06": 2.42}, {"member": "cell 7, site 89, O 109 (Zn3)", "r²SCAN": 1.07, "LAK": 1.17, "HSE06": 1.08}, {"member": "cell 8, site 121, O 77 (InGa)", "note": "Its form leaves a lasting rearrangement of the film.", "r²SCAN": 1.22, "LAK": 1.39, "HSE06": 1.26}, {"member": "cell 8, site 130, O 99 (In2Zn)", "r²SCAN": 1.78, "LAK": 1.93, "HSE06": 1.81}, {"member": "cell 8, site 133, O 82 (InZn2)", "note": "Its form leaves a lasting rearrangement of the film.", "r²SCAN": 1.5, "LAK": 1.59}, {"member": "cell 8, site 79, O 96 (InGa)", "r²SCAN": 1.49, "LAK": 1.65, "HSE06": 1.55}]}, {"quantity": "the O 1s shift of the most changed O within 4 Å at charge −1, with the hole, in eV", "methods_and_checks": ["Plane-wave PAW DFT in VASP 6.6.1, with the potentials In_d, Ga_d_GW, Zn, O and H, at 450 eV, in a periodic amorphous cell of about 72 metal atoms, made self-consistent at the one k-point (¼, ¼, ¼). Each run begins with a rough one in PBEsol, which in a charged cell gives a BRMIX warning, as it starts from neutral atoms. Every run is a single point at a structure that r²SCAN relaxed in our DFT code, in a cell that a learned potential had quenched. A defect's structure is a minimum from a search about one site. It needn't be the lowest there, nor its charge the stable one. The cell has one defect for about 100 O, and a uniform background cancels any charge. Its O are matched to the perfect film's by the least movement, which also names any vacant site, and a distance from the defect is from the nearest of that site and its H. r²SCAN and LAK are meta-GGAs, and HSE06 is a screened hybrid. A shift is a core electron's binding energy, as XPS sees it, less its element's mean in the perfect cell. An initial-state shift has no hole, and is that of the depth of r²SCAN's 1s level, for the metals too. A shift with the hole comes from the cost in total energy of taking an electron from one atom's O 1s, In 3d, Ga 2p or Zn 2p shell and out of the cell, while the valence electrons relax, without spin, and the atoms and the other core electrons are held. That cost less the 1s level's depth is set against its mean over eight O, or two atoms of that metal, drawn at random from the perfect cell, and the difference is added to the initial-state shift. A defect's cell is aligned with the perfect one on the levels of the half of the atoms that lie furthest from the defect. The atoms described are any hydroxyl's O, the nearest metal to any H on metal and, where electrons are trapped, the nearby metal or pair of metals whose spheres gain most s electrons in r²SCAN. Beside an H, those must also match the metals that hold the electrons in our DFT code. If that leaves no O or no metal, the most changed one is added, which is that within 4 Å whose 1s level the defect moves most, up or down. In, Ga and Zn count as bonded to O within 2.65, 2.35 and 2.5 Å, and to H within 2.45, 2.2 and 2.25, and H to O within 1.3. An initial-state shift can have the wrong sign beside a defect: in our first 450 or so defects, r²SCAN's hole added 0.4 to 1.0 eV at a hydroxyl, and took 0.3 to 1.0 eV from a metal with trapped electrons, 0.2 ± 0.1 from a hydride's metal and 0.1 ± 0.2 from an O beside a vacancy. Beside a charged defect that was alone, with no free carriers, the shifts would be roughly 0.2 eV higher for each positive charge and lower for each negative one, which can be 100% of them, and that isn't added. The few drawn atoms leave the zero of the shifts with a hole unsure by about 0.04 eV, or 8% of a shift of 0.5 eV. In five defects' cells, a cutoff of 600 eV or four k-points moved r²SCAN's shifts by at most 0.01 eV, or 2% of their mean size. Between gases, such shifts were within about 5% of those of PySCF with all electrons, though each metal had only two or three gases. No larger cell was tried, and no second code has repeated a film. Against hydroxyls' measured O 1s shifts in eight crystalline hydroxides and oxyhydroxides, r²SCAN's were 14% (0.16 eV) off on average, mostly too small, which passes our bar of 25%. LAK's and HSE06's were 12% off. In amorphous InGaZnO₄, ZnGa₂O₄ and ZnAl₂O₄, seven separations of O 1s from a metal's line, less the same in that metal's own oxide, were 92% (0.23 eV) off in r²SCAN, which misses that bar, though the sources themselves scatter by 0.1 to 0.3 eV. The shifts of metal–metal bonds in GaSe and InSe had the right sign and were 33% too small, but are too few for a test. No shift at a vacancy or a hydride was checked."], "members": [{"note": "Its form is of a sort that usually isn't the lowest at this charge.", "r²SCAN": -0.05, "LAK": -0.04, "HSE06": -0.04}, {"member": "cell 1, site 132, O 148 (In2Zn2)", "note": "Its form leaves a lasting rearrangement of the film. Its form is of a sort that usually isn't the lowest at this charge.", "r²SCAN": 0.07, "LAK": 0.05, "HSE06": 0.1}, {"member": "cell 1, site 73, O 131 (In3Zn)", "note": "Its form is of a sort that usually isn't the lowest at this charge.", "r²SCAN": -0.35, "LAK": -0.34, "HSE06": -0.34}, {"member": "cell 1, site 81, O 103 (In2GaZn)", "note": "Its form leaves a lasting rearrangement of the film. Its form is of a sort that usually isn't the lowest at this charge.", "r²SCAN": -0.48, "LAK": -0.47, "HSE06": -0.48}, {"member": "cell 2, site 103, O 85 (InGaZn2)", "note": "Its form is of a sort that usually isn't the lowest at this charge.", "r²SCAN": 0.45, "LAK": 0.45, "HSE06": 0.47}, {"member": "cell 2, site 115, O 154 (Ga2Zn)", "note": "Its form leaves a lasting rearrangement of the film. Its form is of a sort that usually isn't the lowest at this charge.", "r²SCAN": 0.35, "LAK": 0.35, "HSE06": 0.34}, {"member": "cell 2, site 126, O 113 (In2Zn2)", "note": "Its form leaves a lasting rearrangement of the film. Its form is of a sort that usually isn't the lowest at this charge.", "r²SCAN": -0.32, "LAK": -0.34, "HSE06": -0.35}, {"member": "cell 2, site 153, O 128 (In2Ga)", "note": "Its form leaves a lasting rearrangement of the film. Its form is of a sort that usually isn't the lowest at this charge.", "r²SCAN": -0.54, "LAK": -0.55, "HSE06": -0.54}, {"member": "cell 3, site 109, O 154 (In2Zn2)", "note": "Its form leaves a lasting rearrangement of the film. Its form is of a sort that usually isn't the lowest at this charge.", "r²SCAN": -0.1, "HSE06": -0.07}, {"member": "cell 3, site 120, O 73 (GaZn3)", "note": "Its form leaves a lasting rearrangement of the film. Its form is of a sort that usually isn't the lowest at this charge.", "r²SCAN": -0.2, "LAK": -0.22, "HSE06": -0.21}, {"member": "cell 3, site 122, O 156 (In4)", "note": "Its form leaves a lasting rearrangement of the film. Its form is of a sort that usually isn't the lowest at this charge.", "r²SCAN": -0.8, "LAK": -0.81, "HSE06": -0.77}, {"member": "cell 3, site 87, O 140 (In2Zn2)", "note": "Its form is of a sort that usually isn't the lowest at this charge.", "r²SCAN": -0.76, "LAK": -0.78, "HSE06": -0.77}, {"note": "Its form leaves a lasting rearrangement of the film. Its form is of a sort that usually isn't the lowest at this charge.", "r²SCAN": -0.16, "HSE06": -0.13}, {"member": "cell 4, site 136, O 136 (InGaZn)", "note": "Its form is of a sort that usually isn't the lowest at this charge.", "r²SCAN": -0.02, "LAK": -0.02, "HSE06": -0.01}, {"member": "cell 4, site 83, O 93 (InGaZn2)", "note": "Its form is of a sort that usually isn't the lowest at this charge.", "LAK": -0.18, "HSE06": -0.16}, {"member": "cell 4, site 85, O 118 (InGaZn2)", "note": "Its form is of a sort that usually isn't the lowest at this charge.", "r²SCAN": 0.2, "LAK": 0.2, "HSE06": 0.22}, {"member": "cell 5, site 118, O 117 (InGaZn)", "note": "Its form is of a sort that usually isn't the lowest at this charge.", "r²SCAN": -0.41, "LAK": -0.4, "HSE06": -0.42}, {"note": "Its form is of a sort that usually isn't the lowest at this charge.", "r²SCAN": 0.27, "LAK": 0.26, "HSE06": 0.27}, {"member": "cell 5, site 79, O 110 (InGa2)", "note": "Its form is of a sort that usually isn't the lowest at this charge."}, {"member": "cell 5, site 81, O 154 (In2GaZn)", "note": "Its form is of a sort that usually isn't the lowest at this charge.", "r²SCAN": -0.55, "LAK": -0.56, "HSE06": -0.57}, {"member": "cell 6, site 116, O 113 (In2Zn3)", "note": "Its form is of a sort that usually isn't the lowest at this charge.", "r²SCAN": -0.23, "LAK": -0.25, "HSE06": -0.22}, {"member": "cell 6, site 120, O 159 (InGaZn2)", "note": "Its form is of a sort that usually isn't the lowest at this charge.", "r²SCAN": 0.04, "LAK": 0.04, "HSE06": 0.02}, {"member": "cell 6, site 122, O 75 (In2Zn2)", "note": "Its form is of a sort that usually isn't the lowest at this charge.", "r²SCAN": -0.23, "LAK": -0.25, "HSE06": -0.23}, {"member": "cell 6, site 156, O 132 (In2Ga)", "note": "Its form is of a sort that usually isn't the lowest at this charge.", "LAK": -0.62, "HSE06": -0.63}, {"note": "Its form lies over another that a wider search found at its site. Its form is of a sort that usually isn't the lowest at this charge.", "r²SCAN": -0.8, "LAK": -0.78, "HSE06": -0.82}, {"note": "Its form leaves a lasting rearrangement of the film. Its form is of a sort that usually isn't the lowest at this charge.", "r²SCAN": -1.04, "LAK": -1.04, "HSE06": -1.08}, {"member": "cell 7, site 125, O 99 (In2Ga)", "note": "Its form is of a sort that usually isn't the lowest at this charge.", "r²SCAN": -0.48, "LAK": -0.47, "HSE06": -0.47}, {"member": "cell 7, site 139, O 129 (In2Ga)", "note": "Its form leaves a lasting rearrangement of the film. Its form is of a sort that usually isn't the lowest at this charge.", "r²SCAN": -0.45, "LAK": -0.42, "HSE06": -0.43}, {"member": "cell 7, site 89, O 135 (GaZn2)", "note": "Its form is of a sort that usually isn't the lowest at this charge.", "r²SCAN": -0.9, "LAK": -0.91, "HSE06": -0.98}, {"member": "cell 8, site 121, O 146 (InGaZn)", "note": "Its form leaves a lasting rearrangement of the film. Its form is of a sort that usually isn't the lowest at this charge.", "r²SCAN": -0.83, "LAK": -0.85}, {"member": "cell 8, site 130, O 126 (InGa2)", "note": "Its form is of a sort that usually isn't the lowest at this charge.", "r²SCAN": -0.16, "LAK": -0.14}, {"member": "cell 8, site 133, O 81 (Zn4)", "note": "Its form is of a sort that usually isn't the lowest at this charge.", "r²SCAN": -0.31, "LAK": -0.35, "HSE06": -0.37}, {"member": "cell 8, site 79, O 85 (InGa2)", "note": "Its form leaves a lasting rearrangement of the film. Its form is of a sort that usually isn't the lowest at this charge.", "r²SCAN": 0.0, "LAK": 0.04, "HSE06": 0.01}]}, {"quantity": "the Zn 2p shift of the most changed metal within 4 Å at charge +1, with the hole, in eV", "methods_and_checks": ["Plane-wave PAW DFT in VASP 6.6.1, with the potentials In_d, Ga_d_GW, Zn, O and H, at 450 eV, in a periodic amorphous cell of about 72 metal atoms, made self-consistent at the one k-point (¼, ¼, ¼). Each run begins with a rough one in PBEsol, which in a charged cell gives a BRMIX warning, as it starts from neutral atoms. Every run is a single point at a structure that r²SCAN relaxed in our DFT code, in a cell that a learned potential had quenched. A defect's structure is a minimum from a search about one site. It needn't be the lowest there, nor its charge the stable one. The cell has one defect for about 100 O, and a uniform background cancels any charge. Its O are matched to the perfect film's by the least movement, which also names any vacant site, and a distance from the defect is from the nearest of that site and its H. r²SCAN and LAK are meta-GGAs, and HSE06 is a screened hybrid. A shift is a core electron's binding energy, as XPS sees it, less its element's mean in the perfect cell. An initial-state shift has no hole, and is that of the depth of r²SCAN's 1s level, for the metals too. A shift with the hole comes from the cost in total energy of taking an electron from one atom's O 1s, In 3d, Ga 2p or Zn 2p shell and out of the cell, while the valence electrons relax, without spin, and the atoms and the other core electrons are held. That cost less the 1s level's depth is set against its mean over eight O, or two atoms of that metal, drawn at random from the perfect cell, and the difference is added to the initial-state shift. A defect's cell is aligned with the perfect one on the levels of the half of the atoms that lie furthest from the defect. The atoms described are any hydroxyl's O, the nearest metal to any H on metal and, where electrons are trapped, the nearby metal or pair of metals whose spheres gain most s electrons in r²SCAN. Beside an H, those must also match the metals that hold the electrons in our DFT code. If that leaves no O or no metal, the most changed one is added, which is that within 4 Å whose 1s level the defect moves most, up or down. In, Ga and Zn count as bonded to O within 2.65, 2.35 and 2.5 Å, and to H within 2.45, 2.2 and 2.25, and H to O within 1.3. An initial-state shift can have the wrong sign beside a defect: in our first 450 or so defects, r²SCAN's hole added 0.4 to 1.0 eV at a hydroxyl, and took 0.3 to 1.0 eV from a metal with trapped electrons, 0.2 ± 0.1 from a hydride's metal and 0.1 ± 0.2 from an O beside a vacancy. Beside a charged defect that was alone, with no free carriers, the shifts would be roughly 0.2 eV higher for each positive charge and lower for each negative one, which can be 100% of them, and that isn't added. The few drawn atoms leave the zero of the shifts with a hole unsure by about 0.04 eV, or 8% of a shift of 0.5 eV. In five defects' cells, a cutoff of 600 eV or four k-points moved r²SCAN's shifts by at most 0.01 eV, or 2% of their mean size. Between gases, such shifts were within about 5% of those of PySCF with all electrons, though each metal had only two or three gases. No larger cell was tried, and no second code has repeated a film. Against hydroxyls' measured O 1s shifts in eight crystalline hydroxides and oxyhydroxides, r²SCAN's were 14% (0.16 eV) off on average, mostly too small, which passes our bar of 25%. LAK's and HSE06's were 12% off. In amorphous InGaZnO₄, ZnGa₂O₄ and ZnAl₂O₄, seven separations of O 1s from a metal's line, less the same in that metal's own oxide, were 92% (0.23 eV) off in r²SCAN, which misses that bar, though the sources themselves scatter by 0.1 to 0.3 eV. The shifts of metal–metal bonds in GaSe and InSe had the right sign and were 33% too small, but are too few for a test. No shift at a vacancy or a hydride was checked."], "members": [{"r²SCAN": -0.09, "LAK": -0.11, "HSE06": -0.08}, {"member": "cell 1, site 132, Zn 38 (4 O)", "note": "Its form lies over another that a wider search found at its site.", "r²SCAN": -0.28, "LAK": -0.3, "HSE06": -0.28}, {"member": "cell 1, site 132, from a later search, Zn 51 (4 O)", "note": "Its form leaves a lasting rearrangement of the film.", "r²SCAN": 0.09, "HSE06": 0.09}, {"member": "cell 1, site 73, Zn 40 (4 O)", "LAK": 0.13, "HSE06": 0.14}, {"member": "cell 1, site 81, Zn 51 (4 O)", "note": "Its form lies over another that a wider search found at its site.", "r²SCAN": 0.34, "LAK": 0.37, "HSE06": 0.35}, {"member": "cell 2, site 115, Zn 42 (4 O)", "r²SCAN": 0.43, "LAK": 0.46, "HSE06": 0.48}, {"member": "cell 2, site 126, Zn 58 (4 O)", "r²SCAN": 0.45, "LAK": 0.47, "HSE06": 0.51}, {"member": "cell 3, site 109, Zn 46 (4 O)", "r²SCAN": -0.15, "HSE06": -0.14}, {"member": "cell 5, site 159, Zn 68 (4 O)", "r²SCAN": 0.09, "LAK": 0.06, "HSE06": 0.09}, {"member": "cell 5, site 79, Zn 48 (4 O)", "r²SCAN": 0.59, "LAK": 0.59, "HSE06": 0.63}, {"member": "cell 5, site 81, Zn 55 (4 O)", "r²SCAN": -0.14, "LAK": -0.18, "HSE06": -0.16}, {"member": "cell 6, site 116, Zn 44 (3 O)", "note": "Its form lies over another that a wider search found at its site.", "r²SCAN": 0.5, "LAK": 0.49, "HSE06": 0.54}, {"member": "cell 6, site 116, from a later search, Zn 44 (4 O)", "note": "Its form leaves a lasting rearrangement of the film.", "r²SCAN": 0.0, "LAK": 0.0, "HSE06": 0.01}, {"member": "cell 6, site 120, Zn 66 (4 O)", "r²SCAN": 0.55, "LAK": 0.58, "HSE06": 0.56}, {"member": "cell 6, site 122, Zn 51 (4 O)", "note": "Its form leaves a lasting rearrangement of the film.", "r²SCAN": 0.18, "HSE06": 0.21}, {"member": "cell 7, site 89, Zn 70 (4 O)", "r²SCAN": 0.54, "LAK": 0.57, "HSE06": 0.57}, {"member": "cell 8, site 133, Zn 43 (4 O)", "note": "Its form leaves a lasting rearrangement of the film.", "r²SCAN": 0.37, "LAK": 0.35, "HSE06": 0.37}]}, {"quantity": "the Zn 2p shift of the nearest metal to an H on metal at charge −1, with the hole, in eV", "methods_and_checks": ["Plane-wave PAW DFT in VASP 6.6.1, with the potentials In_d, Ga_d_GW, Zn, O and H, at 450 eV, in a periodic amorphous cell of about 72 metal atoms, made self-consistent at the one k-point (¼, ¼, ¼). Each run begins with a rough one in PBEsol, which in a charged cell gives a BRMIX warning, as it starts from neutral atoms. Every run is a single point at a structure that r²SCAN relaxed in our DFT code, in a cell that a learned potential had quenched. A defect's structure is a minimum from a search about one site. It needn't be the lowest there, nor its charge the stable one. The cell has one defect for about 100 O, and a uniform background cancels any charge. Its O are matched to the perfect film's by the least movement, which also names any vacant site, and a distance from the defect is from the nearest of that site and its H. r²SCAN and LAK are meta-GGAs, and HSE06 is a screened hybrid. A shift is a core electron's binding energy, as XPS sees it, less its element's mean in the perfect cell. An initial-state shift has no hole, and is that of the depth of r²SCAN's 1s level, for the metals too. A shift with the hole comes from the cost in total energy of taking an electron from one atom's O 1s, In 3d, Ga 2p or Zn 2p shell and out of the cell, while the valence electrons relax, without spin, and the atoms and the other core electrons are held. That cost less the 1s level's depth is set against its mean over eight O, or two atoms of that metal, drawn at random from the perfect cell, and the difference is added to the initial-state shift. A defect's cell is aligned with the perfect one on the levels of the half of the atoms that lie furthest from the defect. The atoms described are any hydroxyl's O, the nearest metal to any H on metal and, where electrons are trapped, the nearby metal or pair of metals whose spheres gain most s electrons in r²SCAN. Beside an H, those must also match the metals that hold the electrons in our DFT code. If that leaves no O or no metal, the most changed one is added, which is that within 4 Å whose 1s level the defect moves most, up or down. In, Ga and Zn count as bonded to O within 2.65, 2.35 and 2.5 Å, and to H within 2.45, 2.2 and 2.25, and H to O within 1.3. An initial-state shift can have the wrong sign beside a defect: in our first 450 or so defects, r²SCAN's hole added 0.4 to 1.0 eV at a hydroxyl, and took 0.3 to 1.0 eV from a metal with trapped electrons, 0.2 ± 0.1 from a hydride's metal and 0.1 ± 0.2 from an O beside a vacancy. Beside a charged defect that was alone, with no free carriers, the shifts would be roughly 0.2 eV higher for each positive charge and lower for each negative one, which can be 100% of them, and that isn't added. The few drawn atoms leave the zero of the shifts with a hole unsure by about 0.04 eV, or 8% of a shift of 0.5 eV. In five defects' cells, a cutoff of 600 eV or four k-points moved r²SCAN's shifts by at most 0.01 eV, or 2% of their mean size. Between gases, such shifts were within about 5% of those of PySCF with all electrons, though each metal had only two or three gases. No larger cell was tried, and no second code has repeated a film. Against hydroxyls' measured O 1s shifts in eight crystalline hydroxides and oxyhydroxides, r²SCAN's were 14% (0.16 eV) off on average, mostly too small, which passes our bar of 25%. LAK's and HSE06's were 12% off. In amorphous InGaZnO₄, ZnGa₂O₄ and ZnAl₂O₄, seven separations of O 1s from a metal's line, less the same in that metal's own oxide, were 92% (0.23 eV) off in r²SCAN, which misses that bar, though the sources themselves scatter by 0.1 to 0.3 eV. The shifts of metal–metal bonds in GaSe and InSe had the right sign and were 33% too small, but are too few for a test. No shift at a vacancy or a hydride was checked."], "members": [{"member": "cell 1, site 73, Zn 55 (3 O and 1 H)", "note": "Its form is of a sort that usually isn't the lowest at this charge.", "r²SCAN": -0.13, "HSE06": -0.15}, {"member": "cell 1, site 81, Zn 61 (4 O and 1 H)", "note": "Its form leaves a lasting rearrangement of the film. Its form is of a sort that usually isn't the lowest at this charge.", "r²SCAN": 0.02, "LAK": 0.0, "HSE06": -0.01}, {"member": "cell 2, site 115, Zn 44 (3 O and 1 H)", "note": "Its form leaves a lasting rearrangement of the film. Its form is of a sort that usually isn't the lowest at this charge.", "r²SCAN": 0.24, "LAK": 0.23, "HSE06": 0.24}, {"member": "cell 2, site 126, Zn 58 (3 O and 1 H)", "note": "Its form leaves a lasting rearrangement of the film. Its form is of a sort that usually isn't the lowest at this charge.", "r²SCAN": -0.04, "LAK": -0.1, "HSE06": -0.04}, {"member": "cell 3, site 120, Zn 44 (4 O and 1 H)", "note": "Its form leaves a lasting rearrangement of the film. Its form is of a sort that usually isn't the lowest at this charge.", "r²SCAN": -0.09, "LAK": -0.13, "HSE06": -0.11}, {"member": "cell 3, site 122, Zn 55 (3 O and 1 H)", "note": "Its form leaves a lasting rearrangement of the film. Its form is of a sort that usually isn't the lowest at this charge.", "r²SCAN": 0.39, "LAK": 0.37, "HSE06": 0.38}, {"member": "cell 3, site 87, Zn 64 (5 O and 1 H)", "note": "Its form is of a sort that usually isn't the lowest at this charge.", "HSE06": -0.18}, {"member": "cell 4, site 136, Zn 46 (3 O and 1 H)", "note": "Its form is of a sort that usually isn't the lowest at this charge.", "r²SCAN": 0.38, "LAK": 0.36, "HSE06": 0.41}, {"member": "cell 4, site 83, Zn 49 (4 O and 1 H)", "note": "Its form is of a sort that usually isn't the lowest at this charge.", "r²SCAN": -0.08, "LAK": -0.09, "HSE06": -0.1}, {"member": "cell 4, site 85, Zn 48 (3 O and 1 H)", "note": "Its form is of a sort that usually isn't the lowest at this charge.", "r²SCAN": -0.01, "LAK": -0.05, "HSE06": 0.01}, {"member": "cell 5, site 118, Zn 70 (3 O and 1 H)", "note": "Its form is of a sort that usually isn't the lowest at this charge.", "r²SCAN": -0.05, "HSE06": -0.06}, {"member": "cell 5, site 79, Zn 44 (3 O and 1 H)", "note": "Its form is of a sort that usually isn't the lowest at this charge.", "r²SCAN": -0.07, "HSE06": -0.09}, {"member": "cell 6, site 116, Zn 47 (3 O and 1 H)", "note": "Its form is of a sort that usually isn't the lowest at this charge.", "r²SCAN": -0.09, "HSE06": -0.1}, {"member": "cell 6, site 120, Zn 66 (4 O and 1 H)", "note": "Its form is of a sort that usually isn't the lowest at this charge.", "r²SCAN": -0.24, "HSE06": -0.3}, {"member": "cell 6, site 122, Zn 37 (3 O and 1 H)", "note": "Its form is of a sort that usually isn't the lowest at this charge.", "r²SCAN": 0.71}, {"note": "Its form lies over another that a wider search found at its site. Its form is of a sort that usually isn't the lowest at this charge.", "r²SCAN": 0.03, "LAK": -0.01, "HSE06": 0.0}, {"note": "Its form leaves a lasting rearrangement of the film. Its form is of a sort that usually isn't the lowest at this charge.", "r²SCAN": -0.57, "LAK": -0.62, "HSE06": -0.59}, {"member": "cell 7, site 125, Zn 39 (3 O and 1 H)", "note": "Its form is of a sort that usually isn't the lowest at this charge.", "r²SCAN": -0.15, "HSE06": -0.13}, {"member": "cell 7, site 139, Zn 65 (3 O and 1 H)", "note": "Its form leaves a lasting rearrangement of the film. Its form is of a sort that usually isn't the lowest at this charge.", "LAK": -0.23}, {"member": "cell 7, site 89, Zn 68 (3 O and 1 H)", "note": "Its form is of a sort that usually isn't the lowest at this charge.", "r²SCAN": -0.49, "LAK": -0.56, "HSE06": -0.55}, {"member": "cell 8, site 121, Zn 49 (3 O and 1 H)", "note": "Its form leaves a lasting rearrangement of the film. Its form is of a sort that usually isn't the lowest at this charge.", "LAK": -0.25, "HSE06": -0.21}, {"member": "cell 8, site 133, Zn 42 (4 O and 1 H)", "note": "Its form is of a sort that usually isn't the lowest at this charge.", "r²SCAN": -0.23, "LAK": -0.28, "HSE06": -0.28}]}, {"quantity": "the Zn 2p shift of a metal with a share of the trapped electrons at charge −1 (with two electrons trapped on metals), with the hole, in eV", "methods_and_checks": ["Plane-wave PAW DFT in VASP 6.6.1, with the potentials In_d, Ga_d_GW, Zn, O and H, at 450 eV, in a periodic amorphous cell of about 72 metal atoms, made self-consistent at the one k-point (¼, ¼, ¼). Each run begins with a rough one in PBEsol, which in a charged cell gives a BRMIX warning, as it starts from neutral atoms. Every run is a single point at a structure that r²SCAN relaxed in our DFT code, in a cell that a learned potential had quenched. A defect's structure is a minimum from a search about one site. It needn't be the lowest there, nor its charge the stable one. The cell has one defect for about 100 O, and a uniform background cancels any charge. Its O are matched to the perfect film's by the least movement, which also names any vacant site, and a distance from the defect is from the nearest of that site and its H. r²SCAN and LAK are meta-GGAs, and HSE06 is a screened hybrid. A shift is a core electron's binding energy, as XPS sees it, less its element's mean in the perfect cell. An initial-state shift has no hole, and is that of the depth of r²SCAN's 1s level, for the metals too. A shift with the hole comes from the cost in total energy of taking an electron from one atom's O 1s, In 3d, Ga 2p or Zn 2p shell and out of the cell, while the valence electrons relax, without spin, and the atoms and the other core electrons are held. That cost less the 1s level's depth is set against its mean over eight O, or two atoms of that metal, drawn at random from the perfect cell, and the difference is added to the initial-state shift. A defect's cell is aligned with the perfect one on the levels of the half of the atoms that lie furthest from the defect. The atoms described are any hydroxyl's O, the nearest metal to any H on metal and, where electrons are trapped, the nearby metal or pair of metals whose spheres gain most s electrons in r²SCAN. Beside an H, those must also match the metals that hold the electrons in our DFT code. If that leaves no O or no metal, the most changed one is added, which is that within 4 Å whose 1s level the defect moves most, up or down. In, Ga and Zn count as bonded to O within 2.65, 2.35 and 2.5 Å, and to H within 2.45, 2.2 and 2.25, and H to O within 1.3. An initial-state shift can have the wrong sign beside a defect: in our first 450 or so defects, r²SCAN's hole added 0.4 to 1.0 eV at a hydroxyl, and took 0.3 to 1.0 eV from a metal with trapped electrons, 0.2 ± 0.1 from a hydride's metal and 0.1 ± 0.2 from an O beside a vacancy. Beside a charged defect that was alone, with no free carriers, the shifts would be roughly 0.2 eV higher for each positive charge and lower for each negative one, which can be 100% of them, and that isn't added. The few drawn atoms leave the zero of the shifts with a hole unsure by about 0.04 eV, or 8% of a shift of 0.5 eV. In five defects' cells, a cutoff of 600 eV or four k-points moved r²SCAN's shifts by at most 0.01 eV, or 2% of their mean size. Between gases, such shifts were within about 5% of those of PySCF with all electrons, though each metal had only two or three gases. No larger cell was tried, and no second code has repeated a film. Against hydroxyls' measured O 1s shifts in eight crystalline hydroxides and oxyhydroxides, r²SCAN's were 14% (0.16 eV) off on average, mostly too small, which passes our bar of 25%. LAK's and HSE06's were 12% off. In amorphous InGaZnO₄, ZnGa₂O₄ and ZnAl₂O₄, seven separations of O 1s from a metal's line, less the same in that metal's own oxide, were 92% (0.23 eV) off in r²SCAN, which misses that bar, though the sources themselves scatter by 0.1 to 0.3 eV. The shifts of metal–metal bonds in GaSe and InSe had the right sign and were 33% too small, but are too few for a test. No shift at a vacancy or a hydride was checked."], "members": [{"member": "cell 1, site 73, Zn 65 (3 O)", "note": "Its form lies over another that a wider search found at its site. Its form is of a sort that in HSE06 is almost never as stable as charge +1, except in Ga-rich films with no In.", "r²SCAN": 0.07, "LAK": 0.02, "HSE06": 0.04}, {"member": "cell 1, site 81, Zn 37 (3 O)", "note": "Its form is of a sort that in HSE06 is almost never as stable as charge +1, except in Ga-rich films with no In.", "r²SCAN": 0.31, "LAK": 0.28, "HSE06": 0.26}, {"member": "cell 2, site 126, Zn 58 (3 O)", "note": "Its form leaves a lasting rearrangement of the film. Its form lies over another that a wider search found at its site. Its form is of a sort that in HSE06 is almost never as stable as charge +1, except in Ga-rich films with no In.", "r²SCAN": 0.01, "LAK": -0.06, "HSE06": -0.04}, {"member": "cell 2, site 153, Zn 65 (3 O)", "note": "Its form is of a sort that in HSE06 is almost never as stable as charge +1, except in Ga-rich films with no In.", "r²SCAN": -0.24, "LAK": -0.3, "HSE06": -0.28}, {"member": "cell 3, site 109, Zn 40 (3 O)", "note": "Its form is shallow in r²SCAN, and may ionise in a larger cell. Its form is of a sort that in HSE06 is almost never as stable as charge +1, except in Ga-rich films with no In.", "r²SCAN": -0.22, "LAK": -0.3, "HSE06": -0.27}, {"member": "cell 4, site 136, Zn 46 (3 O)", "note": "Its form leaves a lasting rearrangement of the film. Its form lies over another that a wider search found at its site. Its form is of a sort that in HSE06 is almost never as stable as charge +1, except in Ga-rich films with no In.", "r²SCAN": 0.2, "LAK": 0.14, "HSE06": 0.2}, {"member": "cell 4, site 85, Zn 68 (3 O)", "note": "Its form leaves a lasting rearrangement of the film. Its form is of a sort that in HSE06 is almost never as stable as charge +1, except in Ga-rich films with no In.", "r²SCAN": 0.09, "LAK": 0.06, "HSE06": 0.08}, {"member": "cell 5, site 118, Zn 51 (3 O)", "note": "Its form leaves a lasting rearrangement of the film. Its form lies over another that a wider search found at its site. Its form is of a sort that in HSE06 is almost never as stable as charge +1, except in Ga-rich films with no In.", "r²SCAN": 0.23, "LAK": 0.15}, {"member": "cell 7, site 125, Zn 51 (3 O)", "note": "Its form leaves a lasting rearrangement of the film. Its form is of a sort that in HSE06 is almost never as stable as charge +1, except in Ga-rich films with no In.", "r²SCAN": 0.4, "LAK": 0.39, "HSE06": 0.35}, {"member": "cell 7, site 139, Zn 65 (3 O)", "note": "Its form is shallow in r²SCAN, and may ionise in a larger cell. Its form leaves a lasting rearrangement of the film. Its form is of a sort that in HSE06 is almost never as stable as charge +1, except in Ga-rich films with no In.", "r²SCAN": -0.31, "LAK": -0.38, "HSE06": -0.47}, {"member": "cell 8, site 133, Zn 43 (3 O)", "note": "Its form is shallow in r²SCAN, and may ionise in a larger cell. Its form leaves a lasting rearrangement of the film. Its form lies over another that a wider search found at its site. Its form is of a sort that in HSE06 is almost never as stable as charge +1, except in Ga-rich films with no In.", "r²SCAN": -0.46, "LAK": -0.57, "HSE06": -0.61}]}, {"quantity": "the In 3d shift of the most changed metal within 4 Å at charge +1, with the hole, in eV", "methods_and_checks": ["Plane-wave PAW DFT in VASP 6.6.1, with the potentials In_d, Ga_d_GW, Zn, O and H, at 450 eV, in a periodic amorphous cell of about 72 metal atoms, made self-consistent at the one k-point (¼, ¼, ¼). Each run begins with a rough one in PBEsol, which in a charged cell gives a BRMIX warning, as it starts from neutral atoms. Every run is a single point at a structure that r²SCAN relaxed in our DFT code, in a cell that a learned potential had quenched. A defect's structure is a minimum from a search about one site. It needn't be the lowest there, nor its charge the stable one. The cell has one defect for about 100 O, and a uniform background cancels any charge. Its O are matched to the perfect film's by the least movement, which also names any vacant site, and a distance from the defect is from the nearest of that site and its H. r²SCAN and LAK are meta-GGAs, and HSE06 is a screened hybrid. A shift is a core electron's binding energy, as XPS sees it, less its element's mean in the perfect cell. An initial-state shift has no hole, and is that of the depth of r²SCAN's 1s level, for the metals too. A shift with the hole comes from the cost in total energy of taking an electron from one atom's O 1s, In 3d, Ga 2p or Zn 2p shell and out of the cell, while the valence electrons relax, without spin, and the atoms and the other core electrons are held. That cost less the 1s level's depth is set against its mean over eight O, or two atoms of that metal, drawn at random from the perfect cell, and the difference is added to the initial-state shift. A defect's cell is aligned with the perfect one on the levels of the half of the atoms that lie furthest from the defect. The atoms described are any hydroxyl's O, the nearest metal to any H on metal and, where electrons are trapped, the nearby metal or pair of metals whose spheres gain most s electrons in r²SCAN. Beside an H, those must also match the metals that hold the electrons in our DFT code. If that leaves no O or no metal, the most changed one is added, which is that within 4 Å whose 1s level the defect moves most, up or down. In, Ga and Zn count as bonded to O within 2.65, 2.35 and 2.5 Å, and to H within 2.45, 2.2 and 2.25, and H to O within 1.3. An initial-state shift can have the wrong sign beside a defect: in our first 450 or so defects, r²SCAN's hole added 0.4 to 1.0 eV at a hydroxyl, and took 0.3 to 1.0 eV from a metal with trapped electrons, 0.2 ± 0.1 from a hydride's metal and 0.1 ± 0.2 from an O beside a vacancy. Beside a charged defect that was alone, with no free carriers, the shifts would be roughly 0.2 eV higher for each positive charge and lower for each negative one, which can be 100% of them, and that isn't added. The few drawn atoms leave the zero of the shifts with a hole unsure by about 0.04 eV, or 8% of a shift of 0.5 eV. In five defects' cells, a cutoff of 600 eV or four k-points moved r²SCAN's shifts by at most 0.01 eV, or 2% of their mean size. Between gases, such shifts were within about 5% of those of PySCF with all electrons, though each metal had only two or three gases. No larger cell was tried, and no second code has repeated a film. Against hydroxyls' measured O 1s shifts in eight crystalline hydroxides and oxyhydroxides, r²SCAN's were 14% (0.16 eV) off on average, mostly too small, which passes our bar of 25%. LAK's and HSE06's were 12% off. In amorphous InGaZnO₄, ZnGa₂O₄ and ZnAl₂O₄, seven separations of O 1s from a metal's line, less the same in that metal's own oxide, were 92% (0.23 eV) off in r²SCAN, which misses that bar, though the sources themselves scatter by 0.1 to 0.3 eV. The shifts of metal–metal bonds in GaSe and InSe had the right sign and were 33% too small, but are too few for a test. No shift at a vacancy or a hydride was checked."], "members": [{"member": "cell 2, site 103, In 16 (6 O)", "note": "Its form leaves a lasting rearrangement of the film.", "r²SCAN": -0.01, "LAK": 0.01, "HSE06": 0.0}, {"member": "cell 2, site 153, In 13 (5 O)", "r²SCAN": 0.24, "LAK": 0.26, "HSE06": 0.27}, {"note": "Its form leaves a lasting rearrangement of the film.", "HSE06": 0.2}, {"member": "cell 4, site 85, In 2 (6 O)", "r²SCAN": 0.23, "LAK": 0.24, "HSE06": 0.26}, {"r²SCAN": -0.29, "LAK": -0.29, "HSE06": -0.28}, {"member": "cell 8, site 130, In 0 (6 O)", "r²SCAN": 0.42, "LAK": 0.43, "HSE06": 0.43}]}, {"quantity": "the In 3d shift of the nearest metal to an H on metal at charge −1, with the hole, in eV", "methods_and_checks": ["Plane-wave PAW DFT in VASP 6.6.1, with the potentials In_d, Ga_d_GW, Zn, O and H, at 450 eV, in a periodic amorphous cell of about 72 metal atoms, made self-consistent at the one k-point (¼, ¼, ¼). Each run begins with a rough one in PBEsol, which in a charged cell gives a BRMIX warning, as it starts from neutral atoms. Every run is a single point at a structure that r²SCAN relaxed in our DFT code, in a cell that a learned potential had quenched. A defect's structure is a minimum from a search about one site. It needn't be the lowest there, nor its charge the stable one. The cell has one defect for about 100 O, and a uniform background cancels any charge. Its O are matched to the perfect film's by the least movement, which also names any vacant site, and a distance from the defect is from the nearest of that site and its H. r²SCAN and LAK are meta-GGAs, and HSE06 is a screened hybrid. A shift is a core electron's binding energy, as XPS sees it, less its element's mean in the perfect cell. An initial-state shift has no hole, and is that of the depth of r²SCAN's 1s level, for the metals too. A shift with the hole comes from the cost in total energy of taking an electron from one atom's O 1s, In 3d, Ga 2p or Zn 2p shell and out of the cell, while the valence electrons relax, without spin, and the atoms and the other core electrons are held. That cost less the 1s level's depth is set against its mean over eight O, or two atoms of that metal, drawn at random from the perfect cell, and the difference is added to the initial-state shift. A defect's cell is aligned with the perfect one on the levels of the half of the atoms that lie furthest from the defect. The atoms described are any hydroxyl's O, the nearest metal to any H on metal and, where electrons are trapped, the nearby metal or pair of metals whose spheres gain most s electrons in r²SCAN. Beside an H, those must also match the metals that hold the electrons in our DFT code. If that leaves no O or no metal, the most changed one is added, which is that within 4 Å whose 1s level the defect moves most, up or down. In, Ga and Zn count as bonded to O within 2.65, 2.35 and 2.5 Å, and to H within 2.45, 2.2 and 2.25, and H to O within 1.3. An initial-state shift can have the wrong sign beside a defect: in our first 450 or so defects, r²SCAN's hole added 0.4 to 1.0 eV at a hydroxyl, and took 0.3 to 1.0 eV from a metal with trapped electrons, 0.2 ± 0.1 from a hydride's metal and 0.1 ± 0.2 from an O beside a vacancy. Beside a charged defect that was alone, with no free carriers, the shifts would be roughly 0.2 eV higher for each positive charge and lower for each negative one, which can be 100% of them, and that isn't added. The few drawn atoms leave the zero of the shifts with a hole unsure by about 0.04 eV, or 8% of a shift of 0.5 eV. In five defects' cells, a cutoff of 600 eV or four k-points moved r²SCAN's shifts by at most 0.01 eV, or 2% of their mean size. Between gases, such shifts were within about 5% of those of PySCF with all electrons, though each metal had only two or three gases. No larger cell was tried, and no second code has repeated a film. Against hydroxyls' measured O 1s shifts in eight crystalline hydroxides and oxyhydroxides, r²SCAN's were 14% (0.16 eV) off on average, mostly too small, which passes our bar of 25%. LAK's and HSE06's were 12% off. In amorphous InGaZnO₄, ZnGa₂O₄ and ZnAl₂O₄, seven separations of O 1s from a metal's line, less the same in that metal's own oxide, were 92% (0.23 eV) off in r²SCAN, which misses that bar, though the sources themselves scatter by 0.1 to 0.3 eV. The shifts of metal–metal bonds in GaSe and InSe had the right sign and were 33% too small, but are too few for a test. No shift at a vacancy or a hydride was checked."], "members": [{"member": "cell 2, site 153, In 10 (5 O and 1 H)", "note": "Its form leaves a lasting rearrangement of the film. Its form is of a sort that usually isn't the lowest at this charge.", "LAK": -0.84, "HSE06": -0.84}, {"note": "Its form leaves a lasting rearrangement of the film. Its form is of a sort that usually isn't the lowest at this charge.", "r²SCAN": -0.45, "LAK": -0.51, "HSE06": -0.45}]}, {"quantity": "the Ga 2p shift of the most changed metal within 4 Å at charge +1, with the hole, in eV", "methods_and_checks": ["Plane-wave PAW DFT in VASP 6.6.1, with the potentials In_d, Ga_d_GW, Zn, O and H, at 450 eV, in a periodic amorphous cell of about 72 metal atoms, made self-consistent at the one k-point (¼, ¼, ¼). Each run begins with a rough one in PBEsol, which in a charged cell gives a BRMIX warning, as it starts from neutral atoms. Every run is a single point at a structure that r²SCAN relaxed in our DFT code, in a cell that a learned potential had quenched. A defect's structure is a minimum from a search about one site. It needn't be the lowest there, nor its charge the stable one. The cell has one defect for about 100 O, and a uniform background cancels any charge. Its O are matched to the perfect film's by the least movement, which also names any vacant site, and a distance from the defect is from the nearest of that site and its H. r²SCAN and LAK are meta-GGAs, and HSE06 is a screened hybrid. A shift is a core electron's binding energy, as XPS sees it, less its element's mean in the perfect cell. An initial-state shift has no hole, and is that of the depth of r²SCAN's 1s level, for the metals too. A shift with the hole comes from the cost in total energy of taking an electron from one atom's O 1s, In 3d, Ga 2p or Zn 2p shell and out of the cell, while the valence electrons relax, without spin, and the atoms and the other core electrons are held. That cost less the 1s level's depth is set against its mean over eight O, or two atoms of that metal, drawn at random from the perfect cell, and the difference is added to the initial-state shift. A defect's cell is aligned with the perfect one on the levels of the half of the atoms that lie furthest from the defect. The atoms described are any hydroxyl's O, the nearest metal to any H on metal and, where electrons are trapped, the nearby metal or pair of metals whose spheres gain most s electrons in r²SCAN. Beside an H, those must also match the metals that hold the electrons in our DFT code. If that leaves no O or no metal, the most changed one is added, which is that within 4 Å whose 1s level the defect moves most, up or down. In, Ga and Zn count as bonded to O within 2.65, 2.35 and 2.5 Å, and to H within 2.45, 2.2 and 2.25, and H to O within 1.3. An initial-state shift can have the wrong sign beside a defect: in our first 450 or so defects, r²SCAN's hole added 0.4 to 1.0 eV at a hydroxyl, and took 0.3 to 1.0 eV from a metal with trapped electrons, 0.2 ± 0.1 from a hydride's metal and 0.1 ± 0.2 from an O beside a vacancy. Beside a charged defect that was alone, with no free carriers, the shifts would be roughly 0.2 eV higher for each positive charge and lower for each negative one, which can be 100% of them, and that isn't added. The few drawn atoms leave the zero of the shifts with a hole unsure by about 0.04 eV, or 8% of a shift of 0.5 eV. In five defects' cells, a cutoff of 600 eV or four k-points moved r²SCAN's shifts by at most 0.01 eV, or 2% of their mean size. Between gases, such shifts were within about 5% of those of PySCF with all electrons, though each metal had only two or three gases. No larger cell was tried, and no second code has repeated a film. Against hydroxyls' measured O 1s shifts in eight crystalline hydroxides and oxyhydroxides, r²SCAN's were 14% (0.16 eV) off on average, mostly too small, which passes our bar of 25%. LAK's and HSE06's were 12% off. In amorphous InGaZnO₄, ZnGa₂O₄ and ZnAl₂O₄, seven separations of O 1s from a metal's line, less the same in that metal's own oxide, were 92% (0.23 eV) off in r²SCAN, which misses that bar, though the sources themselves scatter by 0.1 to 0.3 eV. The shifts of metal–metal bonds in GaSe and InSe had the right sign and were 33% too small, but are too few for a test. No shift at a vacancy or a hydride was checked."], "members": [{"member": "cell 3, site 120, Ga 28 (4 O)", "r²SCAN": -0.22, "LAK": -0.29, "HSE06": -0.23}, {"member": "cell 3, site 122, Ga 31 (5 O)"}, {"member": "cell 3, site 87, Ga 29 (4 O)", "r²SCAN": 0.16, "LAK": 0.14, "HSE06": 0.15}, {"member": "cell 4, site 136, Ga 24 (4 O)", "r²SCAN": 0.2, "LAK": 0.2, "HSE06": 0.23}, {"member": "cell 4, site 83, Ga 23 (4 O)", "LAK": 0.14}, {"member": "cell 5, site 118, Ga 22 (4 O)", "r²SCAN": 0.26, "LAK": 0.27, "HSE06": 0.25}, {"member": "cell 6, site 156, Ga 23 (4 O)", "r²SCAN": 0.23, "LAK": 0.25, "HSE06": 0.26}, {"member": "cell 7, site 125, Ga 29 (4 O)", "r²SCAN": 0.41, "LAK": 0.41, "HSE06": 0.44}, {"member": "cell 7, site 139, Ga 34 (4 O)", "r²SCAN": 0.54, "LAK": 0.58, "HSE06": 0.55}, {"member": "cell 8, site 121, Ga 35 (4 O)", "note": "Its form leaves a lasting rearrangement of the film.", "r²SCAN": 0.48, "LAK": 0.48, "HSE06": 0.52}, {"member": "cell 8, site 79, Ga 22 (5 O)", "r²SCAN": 0.28, "LAK": 0.33, "HSE06": 0.32}]}]}